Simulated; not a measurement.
{"material": "Br in Au at 600 K", "family": "solutes at the grain boundaries of liners, plugs and other chip metals", "design": {"metal": "Au", "solute": "Br", "kelvin": 600}, "subject": "A solute's segregation to high-angle grain boundaries of a metal", "method": "The DFT code: r²SCAN with PAW at 420 eV and Gaussian smearing of 0.2 eV, extrapolated to none, with spin where the host is Co, and a starting spin on solutes that may keep one. One solute lies in a crystal of 96 to 128 atoms, or at one of three high-angle boundaries in a periodic bicrystal of 80 to 112. The learned potential PET-OMat (or PET-MAD, for Ti, and for O and F in Co, Mo and W) picks up to four sites at each, and DFT relaxes them. The boundaries' widths, the harmonic vibrations and the thermal expansion come from such a potential. White and Coghlan's isotherm combines the sites. Each energy is corrected, from DFT's stress, for the strain that the cell would release if the grain could swell or the boundary widen. The boundary's stiffness is the potential's.", "check_against_measurements": {"summary": "No usable free energy of one solute was found measured in any of these metals, so the checks are on others. On fourteen pairs in Cu, Ni, Al, Pt and Nb, the change between two solutes was 0.28 eV off, against 0.46 for predicting no change, and on ten in Fe it was 0.55 against 0.35, mostly since P and S were 1.1 and 0.7 eV too strong, with nearly every large change in the right direction. The measured values were about 0.6 of ours, so the error grows with the strength. Four pairs in hcp metals were checked, which is too few for a verdict. Ca and Y in Mg (−0.37 and −0.25 eV) were near the −0.32 and −0.27 that we derived from single boundaries' profiles (Mouhib 2024, whose own value from the peak is about −0.16, and Robson 2016). Co and Cr in Zr were too strong by 1.2 and 0.5 eV, against tracer diffusion's −0.07 and 0 (Corvalán Moya 2007), and the cause is unchecked. In an as-grown Ru film, which needn't be at equilibrium, one impurity that segregates in our calculation wasn't enriched at the boundaries (Wang and co-workers). Nothing checks the deepest site or the added volume, and the clean boundaries' energies, which the reports print, failed a check against hot metals, by threefold in W and Mo.", "properties": {"free energy of segregation to the boundaries": {"bar": "unchecked", "least_change_taken_as_resolved": "0.7 eV"}}, "failed": {"a clean boundary's energy": "an error in a change of 0.60 in the logarithm, against a bar of 0.30 and 0.50 for predicting no change"}}, "limits": "Three ordered boundaries stand for a polycrystal's. The sites fill independently, so solutes neither attract nor repel one another, beyond their own images 5 to 10 Å away. Whether the solute would dissolve or precipitate isn't tested. A site is set aside if the boundary rebuilds around it and stays so without the solute. In the small cell one grain can slide about 1 Å towards a solute. Such sites are kept, and their number is rough. A solute with no preference comes out near −0.05 eV, since the sites that are counted can make several monolayers. The boundaries in Ti, hcp Co and Au include twins or other boundaries of low energy, since some that are more general rebuild in the potential. r²SCAN in the DFT code gives hcp Co a fault of −75 mJ/m², against a measured 27 (Korner 1983), and magnetises Pd, which is held nonmagnetic here. The causes are unchecked. A solute with spin starts from one state in each cell, and no lower one is sought. In test cells of non-magnetic metals, of which only Cu's had a grain boundary, other starts lowered none by more than 0.13 eV, except Co in Au (0.7 eV). At the twist boundaries of Ti and hcp Co, the k-mesh lacks some of the cell's symmetry along its long axis, which the DFT code may warn of. The effect wasn't measured.", "values": [{"property": "volume that one dissolved atom adds", "value": 8.765, "unit": "Å³"}, {"property": "free energy of segregation to the boundaries", "value": -0.566, "unit": "eV"}, {"property": "segregation energy at the deepest site that was calculated", "value": -0.76, "unit": "eV"}], "free_energy_of_segregation_eV_by_kelvin": {"400": -0.612, "500": -0.588, "600": -0.566, "700": -0.545, "800": -0.526, "900": -0.508}, "report": "Au is fcc here, with a = 4.124 Å and a bulk modulus of 153 GPa.\nIn the grain, Br (in place of one Au, 12 neighbours at 2.99 Å and the next at 4.11) changes the volume by +8.77 Å³, or +50% of one Au atom's. The learned potential PET-OMat relaxed that cell, and r²SCAN's forces on it were too small to ask for a further step.\nThe energy to move one Br from the grain to each site, without vibrations, so that a negative one attracts it. The learned potential PET-OMat picked and first relaxed these sites, and r²SCAN in the DFT code relaxed them further wherever its forces asked for that. A site's number names a place in that clean boundary, and is the same for every solute in this metal. Its count can take in other sites that are nearly alike.\n  Σ9(221) tilt, clean 0.28 J/m² at 0 K:\n    -0.68 eV, counted as 7.8 sites/nm² (in place of one Au, 0.6 Å from site 3, with like sites only 2.92 Å apart, 13 neighbours at 2.65–3.53 Å and the next at 3.81)\n    -0.56 eV, counted as 7.8 sites/nm² (in place of one Au, 0.8 Å from site 6, with like sites only 2.92 Å apart, 6 neighbours at 2.73–3.06 Å and the next at 3.41)\n    -0.51 eV, counted as 7.8 sites/nm² (in place of one Au, 0.9 Å from site 4, with like sites only 2.92 Å apart, 7 neighbours at 2.77–3.08 Å and the next at 3.38)\n  Σ11(113) tilt, clean 0.12 J/m² at 0 K:\n    -0.41 eV, counted as 7.1 sites/nm² (in place of one Au, 0.5 Å from site 1, with like sites only 2.75 Å apart, 11 neighbours at 2.62–3.27 Å and the next at 3.75)\n    -0.32 eV, counted as 7.1 sites/nm² (in place of one Au, 0.4 Å from site 3, with like sites only 2.92 Å apart, 12 neighbours at 2.77–3.32 Å and the next at 3.86)\n    -0.10 eV, counted as 14.2 sites/nm² (in place of one Au, 0.5 Å from site 2, with like sites only 2.92 Å apart, 12 neighbours at 2.81–3.34 Å and the next at 4.04)\n  Σ5(100) twist, clean 0.32 J/m² at 0 K:\n    -0.76 eV, counted as 9.4 sites/nm² (in place of one Au, 0.6 Å from site 1, with like sites only 2.70 Å apart, 12 neighbours at 2.59–3.63 Å and the next at 3.90)\n    -0.70 eV, counted as 4.7 sites/nm² (in place of one Au, 0.3 Å from site 2, 12 neighbours at 2.91–3.36 Å and the next at 3.88)\n    -0.57 eV, counted as 18.8 sites/nm² (in place of one Au, 1.0 Å from site 3, 6 neighbours at 2.69–3.06 Å and the next at 3.39)\n    Sites set aside, since the metal stayed rebuilt in the potential once the solute was gone: 1.\nTo the three boundaries together, at 600 K and a quarter of a monolayer, the free energy of segregation is -0.57 eV. It would be -0.68 without the vibrations and thermal expansion, which are the learned potential's, on the structures that it relaxed.\nThe isotherm gives every solute a lone atom's energy, even on neighbouring sites. If only every second one could fill where like sites are marked as close, and no site but those listed, the free energy would be -0.53 eV.", "cells": [{"cell": "clean grain", "dft_version": "0.2.0", "k_mesh": [6, 6, 6], "energy_eV": -1421658.4147126144, "stress_GPa": [[-0.0061, 0.0, 0.0], [0.0, -0.0061, 0.0], [0.0, 0.0, -0.0061]], "total_site_moment_bohr_magnetons": 0.0, "start_made_by": "the ideal lattice", "start_angstrom": {"symbols": ["Au", "Au", "Au", "Au", "Au", "Au", "Au", "Au", "Au", "Au", "Au", "Au", "Au", "Au", "Au", "Au", "Au", "Au", "Au", "Au", "Au", "Au", "Au", "Au", "Au", "Au", "Au", "Au", "Au", "Au", "Au", "Au", "Au", "Au", "Au", "Au", "Au", "Au", "Au", "Au", "Au", "Au", "Au", "Au", "Au", "Au", "Au", "Au", "Au", "Au", "Au", "Au", "Au", "Au", "Au", "Au", "Au", "Au", "Au", "Au", "Au", "Au", "Au", "Au", "Au", "Au", "Au", "Au", "Au", "Au", "Au", "Au", "Au", "Au", "Au", "Au", "Au", "Au", "Au", "Au", "Au", "Au", "Au", "Au", "Au", "Au", "Au", "Au", "Au", "Au", "Au", "Au", "Au", "Au", "Au", "Au", "Au", "Au", "Au", "Au", "Au", "Au", "Au", "Au", "Au", "Au", "Au", "Au"], "cell": [[12.3729, 0.0, 0.0], [0.0, 12.3729, 0.0], [0.0, 0.0, 12.3729]], "positions": [[0.0, 0.0, 0.0], [0.0, 2.06215, 2.06215], [2.06215, 0.0, 2.06215], [2.06215, 2.06215, 0.0], [0.0, 0.0, 4.1243], [0.0, 2.06215, 6.18645], [2.06215, 0.0, 6.18645], [2.06215, 2.06215, 4.1243], [0.0, 0.0, 8.2486], [0.0, 2.06215, 10.31075], [2.06215, 0.0, 10.31075], [2.06215, 2.06215, 8.2486], [0.0, 4.1243, 0.0], [0.0, 6.18645, 2.06215], [2.06215, 4.1243, 2.06215], [2.06215, 6.18645, 0.0], [0.0, 4.1243, 4.1243], [0.0, 6.18645, 6.18645], [2.06215, 4.1243, 6.18645], [2.06215, 6.18645, 4.1243], [0.0, 4.1243, 8.2486], [0.0, 6.18645, 10.31075], [2.06215, 4.1243, 10.31075], [2.06215, 6.18645, 8.2486], [0.0, 8.2486, 0.0], [0.0, 10.31075, 2.06215], [2.06215, 8.2486, 2.06215], [2.06215, 10.31075, 0.0], [0.0, 8.2486, 4.1243], [0.0, 10.31075, 6.18645], [2.06215, 8.2486, 6.18645], [2.06215, 10.31075, 4.1243], [0.0, 8.2486, 8.2486], [0.0, 10.31075, 10.31075], [2.06215, 8.2486, 10.31075], [2.06215, 10.31075, 8.2486], [4.1243, 0.0, 0.0], [4.1243, 2.06215, 2.06215], [6.18645, 0.0, 2.06215], [6.18645, 2.06215, 0.0], [4.1243, 0.0, 4.1243], [4.1243, 2.06215, 6.18645], [6.18645, 0.0, 6.18645], [6.18645, 2.06215, 4.1243], [4.1243, 0.0, 8.2486], [4.1243, 2.06215, 10.31075], [6.18645, 0.0, 10.31075], [6.18645, 2.06215, 8.2486], [4.1243, 4.1243, 0.0], [4.1243, 6.18645, 2.06215], [6.18645, 4.1243, 2.06215], [6.18645, 6.18645, 0.0], [4.1243, 4.1243, 4.1243], [4.1243, 6.18645, 6.18645], [6.18645, 4.1243, 6.18645], [6.18645, 6.18645, 4.1243], [4.1243, 4.1243, 8.2486], [4.1243, 6.18645, 10.31075], [6.18645, 4.1243, 10.31075], [6.18645, 6.18645, 8.2486], [4.1243, 8.2486, 0.0], [4.1243, 10.31075, 2.06215], [6.18645, 8.2486, 2.06215], [6.18645, 10.31075, 0.0], [4.1243, 8.2486, 4.1243], [4.1243, 10.31075, 6.18645], [6.18645, 8.2486, 6.18645], [6.18645, 10.31075, 4.1243], [4.1243, 8.2486, 8.2486], [4.1243, 10.31075, 10.31075], [6.18645, 8.2486, 10.31075], [6.18645, 10.31075, 8.2486], [8.2486, 0.0, 0.0], [8.2486, 2.06215, 2.06215], [10.31075, 0.0, 2.06215], [10.31075, 2.06215, 0.0], [8.2486, 0.0, 4.1243], [8.2486, 2.06215, 6.18645], [10.31075, 0.0, 6.18645], [10.31075, 2.06215, 4.1243], [8.2486, 0.0, 8.2486], [8.2486, 2.06215, 10.31075], [10.31075, 0.0, 10.31075], [10.31075, 2.06215, 8.2486], [8.2486, 4.1243, 0.0], [8.2486, 6.18645, 2.06215], [10.31075, 4.1243, 2.06215], [10.31075, 6.18645, 0.0], [8.2486, 4.1243, 4.1243], [8.2486, 6.18645, 6.18645], [10.31075, 4.1243, 6.18645], [10.31075, 6.18645, 4.1243], [8.2486, 4.1243, 8.2486], [8.2486, 6.18645, 10.31075], [10.31075, 4.1243, 10.31075], [10.31075, 6.18645, 8.2486], [8.2486, 8.2486, 0.0], [8.2486, 10.31075, 2.06215], [10.31075, 8.2486, 2.06215], [10.31075, 10.31075, 0.0], [8.2486, 8.2486, 4.1243], [8.2486, 10.31075, 6.18645], [10.31075, 8.2486, 6.18645], [10.31075, 10.31075, 4.1243], [8.2486, 8.2486, 8.2486], [8.2486, 10.31075, 10.31075], [10.31075, 8.2486, 10.31075], [10.31075, 10.31075, 8.2486]]}, "relaxed_by_dft_angstrom": {"symbols": ["Au", "Au", "Au", "Au", "Au", "Au", "Au", "Au", "Au", "Au", "Au", "Au", "Au", "Au", "Au", "Au", "Au", "Au", "Au", "Au", "Au", "Au", "Au", "Au", "Au", "Au", "Au", "Au", "Au", "Au", "Au", "Au", "Au", "Au", "Au", "Au", "Au", "Au", "Au", "Au", "Au", "Au", "Au", "Au", "Au", "Au", "Au", "Au", "Au", "Au", "Au", "Au", "Au", "Au", "Au", "Au", "Au", "Au", "Au", "Au", "Au", "Au", "Au", "Au", "Au", "Au", "Au", "Au", "Au", "Au", "Au", "Au", "Au", "Au", "Au", "Au", "Au", "Au", "Au", "Au", "Au", "Au", "Au", "Au", "Au", "Au", "Au", "Au", "Au", "Au", "Au", "Au", "Au", "Au", "Au", "Au", "Au", "Au", "Au", "Au", "Au", "Au", "Au", "Au", "Au", "Au", "Au", "Au"], "cell": [[12.3729, 0.0, 0.0], [0.0, 12.3729, 0.0], [0.0, 0.0, 12.3729]], "positions": [[0.0, 0.0, 0.0], [0.0, 2.06215, 2.06215], [2.06215, 0.0, 2.06215], [2.06215, 2.06215, 0.0], [0.0, 0.0, 4.1243], [0.0, 2.06215, 6.18645], [2.06215, 0.0, 6.18645], [2.06215, 2.06215, 4.1243], [0.0, 0.0, 8.2486], [0.0, 2.06215, 10.31075], [2.06215, 0.0, 10.31075], [2.06215, 2.06215, 8.2486], [0.0, 4.1243, 0.0], [0.0, 6.18645, 2.06215], [2.06215, 4.1243, 2.06215], [2.06215, 6.18645, 0.0], [0.0, 4.1243, 4.1243], [0.0, 6.18645, 6.18645], [2.06215, 4.1243, 6.18645], [2.06215, 6.18645, 4.1243], [0.0, 4.1243, 8.2486], [0.0, 6.18645, 10.31075], [2.06215, 4.1243, 10.31075], [2.06215, 6.18645, 8.2486], [0.0, 8.2486, 0.0], [0.0, 10.31075, 2.06215], [2.06215, 8.2486, 2.06215], [2.06215, 10.31075, 0.0], [0.0, 8.2486, 4.1243], [0.0, 10.31075, 6.18645], [2.06215, 8.2486, 6.18645], [2.06215, 10.31075, 4.1243], [0.0, 8.2486, 8.2486], [0.0, 10.31075, 10.31075], [2.06215, 8.2486, 10.31075], [2.06215, 10.31075, 8.2486], [4.1243, 0.0, 0.0], [4.1243, 2.06215, 2.06215], [6.18645, 0.0, 2.06215], [6.18645, 2.06215, 0.0], [4.1243, 0.0, 4.1243], [4.1243, 2.06215, 6.18645], [6.18645, 0.0, 6.18645], [6.18645, 2.06215, 4.1243], [4.1243, 0.0, 8.2486], [4.1243, 2.06215, 10.31075], [6.18645, 0.0, 10.31075], [6.18645, 2.06215, 8.2486], [4.1243, 4.1243, 0.0], [4.1243, 6.18645, 2.06215], [6.18645, 4.1243, 2.06215], [6.18645, 6.18645, 0.0], [4.1243, 4.1243, 4.1243], [4.1243, 6.18645, 6.18645], [6.18645, 4.1243, 6.18645], [6.18645, 6.18645, 4.1243], [4.1243, 4.1243, 8.2486], [4.1243, 6.18645, 10.31075], [6.18645, 4.1243, 10.31075], [6.18645, 6.18645, 8.2486], [4.1243, 8.2486, 0.0], [4.1243, 10.31075, 2.06215], [6.18645, 8.2486, 2.06215], [6.18645, 10.31075, 0.0], [4.1243, 8.2486, 4.1243], [4.1243, 10.31075, 6.18645], [6.18645, 8.2486, 6.18645], [6.18645, 10.31075, 4.1243], [4.1243, 8.2486, 8.2486], [4.1243, 10.31075, 10.31075], [6.18645, 8.2486, 10.31075], [6.18645, 10.31075, 8.2486], [8.2486, 0.0, 0.0], [8.2486, 2.06215, 2.06215], [10.31075, 0.0, 2.06215], [10.31075, 2.06215, 0.0], [8.2486, 0.0, 4.1243], [8.2486, 2.06215, 6.18645], [10.31075, 0.0, 6.18645], [10.31075, 2.06215, 4.1243], [8.2486, 0.0, 8.2486], [8.2486, 2.06215, 10.31075], [10.31075, 0.0, 10.31075], [10.31075, 2.06215, 8.2486], [8.2486, 4.1243, 0.0], [8.2486, 6.18645, 2.06215], [10.31075, 4.1243, 2.06215], [10.31075, 6.18645, 0.0], [8.2486, 4.1243, 4.1243], [8.2486, 6.18645, 6.18645], [10.31075, 4.1243, 6.18645], [10.31075, 6.18645, 4.1243], [8.2486, 4.1243, 8.2486], [8.2486, 6.18645, 10.31075], [10.31075, 4.1243, 10.31075], [10.31075, 6.18645, 8.2486], [8.2486, 8.2486, 0.0], [8.2486, 10.31075, 2.06215], [10.31075, 8.2486, 2.06215], [10.31075, 10.31075, 0.0], [8.2486, 8.2486, 4.1243], [8.2486, 10.31075, 6.18645], [10.31075, 8.2486, 6.18645], [10.31075, 10.31075, 4.1243], [8.2486, 8.2486, 8.2486], [8.2486, 10.31075, 10.31075], [10.31075, 8.2486, 10.31075], [10.31075, 10.31075, 8.2486]]}}, {"cell": "grain with one Br", "site": "in place of one Au, 12 neighbours at 2.99 Å and the next at 4.11", "energy_from_the_grain_eV": 0.0, "k_mesh": [6, 6, 6], "energy_eV": -1411286.1750426197, "stress_GPa": [[-0.7132, 0.0, -0.0], [0.0, -0.7132, -0.0], [-0.0, -0.0, -0.7132]], "total_site_moment_bohr_magnetons": 0.0, "start_made_by": "relaxation in the learned potential PET-OMat", "start_angstrom": {"symbols": ["Br", "Au", "Au", "Au", "Au", "Au", "Au", "Au", "Au", "Au", "Au", "Au", "Au", "Au", "Au", "Au", "Au", "Au", "Au", "Au", "Au", "Au", "Au", "Au", "Au", "Au", "Au", "Au", "Au", "Au", "Au", "Au", "Au", "Au", "Au", "Au", "Au", "Au", "Au", "Au", "Au", "Au", "Au", "Au", "Au", "Au", "Au", "Au", "Au", "Au", "Au", "Au", "Au", "Au", "Au", "Au", "Au", "Au", "Au", "Au", "Au", "Au", "Au", "Au", "Au", "Au", "Au", "Au", "Au", "Au", "Au", "Au", "Au", "Au", "Au", "Au", "Au", "Au", "Au", "Au", "Au", "Au", "Au", "Au", "Au", "Au", "Au", "Au", "Au", "Au", "Au", "Au", "Au", "Au", "Au", "Au", "Au", "Au", "Au", "Au", "Au", "Au", "Au", "Au", "Au", "Au", "Au", "Au"], "cell": [[12.3729, 0.0, 0.0], [0.0, 12.3729, 0.0], [0.0, 0.0, 12.3729]], "positions": [[0.001141, 0.002503, 0.005775], [0.001141, 2.119104, 2.122376], [2.117743, 0.002503, 2.122376], [2.117743, 2.119104, 0.005775], [0.001141, 0.002503, 4.113384], [0.001141, 2.059023, 6.192225], [2.057661, 0.002503, 6.192225], [2.069562, 2.070923, 4.142477], [0.001141, 0.002503, 8.271067], [0.001141, 2.119104, 10.262074], [2.117743, 0.002503, 10.262074], [2.069562, 2.070923, 8.241973], [0.001141, 4.110112, 0.005775], [0.001141, 6.188953, 2.062295], [2.069562, 4.139205, 2.074195], [2.057661, 6.188953, 0.005775], [0.001141, 4.153102, 4.156374], [0.001141, 6.188953, 6.192225], [2.069561, 4.127232, 6.192225], [2.069561, 6.188953, 4.130504], [0.001141, 4.153102, 8.228077], [0.001141, 6.188953, 10.322155], [2.069562, 4.139205, 10.310255], [2.069561, 6.188953, 8.253947], [0.001141, 8.267795, 0.005775], [0.001141, 10.258802, 2.122376], [2.069562, 8.238701, 2.074195], [2.117743, 10.258802, 0.005775], [0.001141, 8.224805, 4.156374], [0.001141, 10.318883, 6.192225], [2.069561, 8.250675, 6.192225], [2.069562, 10.306983, 4.142477], [0.001141, 8.224805, 8.228077], [0.001141, 10.258802, 10.262074], [2.069562, 8.238701, 10.310255], [2.069562, 10.306983, 8.241973], [4.10875, 0.002503, 0.005775], [4.137844, 2.070923, 2.074195], [6.187591, 0.002503, 2.062295], [6.187591, 2.059023, 0.005775], [4.15174, 0.002503, 4.156374], [4.12587, 2.070923, 6.192225], [6.187591, 0.002503, 6.192225], [6.187591, 2.070923, 4.130504], [4.15174, 0.002503, 8.228077], [4.137844, 2.070923, 10.310255], [6.187591, 0.002503, 10.322155], [6.187591, 2.070923, 8.253947], [4.15174, 4.153102, 0.005775], [4.12587, 6.188953, 2.074195], [6.187591, 4.127232, 2.074195], [6.187591, 6.188953, 0.005775], [4.128142, 4.129504, 4.132776], [4.127867, 6.188953, 6.192225], [6.187591, 4.129229, 6.192225], [6.187591, 6.188953, 4.1325], [4.128142, 4.129504, 8.251674], [4.12587, 6.188953, 10.310255], [6.187591, 4.127232, 10.310255], [6.187591, 6.188953, 8.25195], [4.15174, 8.224805, 0.005775], [4.137844, 10.306983, 2.074195], [6.187591, 8.250675, 2.074195], [6.187591, 10.318883, 0.005775], [4.128142, 8.248402, 4.132776], [4.12587, 10.306984, 6.192225], [6.187591, 8.248678, 6.192225], [6.187591, 10.306984, 4.130504], [4.128142, 8.248402, 8.251674], [4.137844, 10.306983, 10.310255], [6.187591, 8.250675, 10.310255], [6.187591, 10.306984, 8.253947], [8.266433, 0.002503, 0.005775], [8.237339, 2.070923, 2.074195], [10.25744, 0.002503, 2.122376], [10.25744, 2.119104, 0.005775], [8.223443, 0.002503, 4.156374], [8.249313, 2.070923, 6.192225], [10.317521, 0.002503, 6.192225], [10.305621, 2.070923, 4.142477], [8.223443, 0.002503, 8.228077], [8.237339, 2.070923, 10.310255], [10.25744, 0.002503, 10.262074], [10.305621, 2.070923, 8.241973], [8.223443, 4.153102, 0.005775], [8.249313, 6.188953, 2.074195], [10.305621, 4.139205, 2.074195], [10.317521, 6.188953, 0.005775], [8.247041, 4.129504, 4.132776], [8.247316, 6.188953, 6.192225], [10.305622, 4.127232, 6.192225], [10.305622, 6.188953, 4.130504], [8.247041, 4.129504, 8.251674], [8.249313, 6.188953, 10.310255], [10.305621, 4.139205, 10.310255], [10.305622, 6.188953, 8.253947], [8.223443, 8.224805, 0.005775], [8.237339, 10.306983, 2.074195], [10.305621, 8.238701, 2.074195], [10.25744, 10.258802, 0.005775], [8.247041, 8.248402, 4.132776], [8.249313, 10.306984, 6.192225], [10.305622, 8.250675, 6.192225], [10.305621, 10.306983, 4.142477], [8.247041, 8.248402, 8.251674], [8.237339, 10.306983, 10.310255], [10.305621, 8.238701, 10.310255], [10.305621, 10.306983, 8.241973]]}, "relaxed_by_dft_angstrom": {"symbols": ["Br", "Au", "Au", "Au", "Au", "Au", "Au", "Au", "Au", "Au", "Au", "Au", "Au", "Au", "Au", "Au", "Au", "Au", "Au", "Au", "Au", "Au", "Au", "Au", "Au", "Au", "Au", "Au", "Au", "Au", "Au", "Au", "Au", "Au", "Au", "Au", "Au", "Au", "Au", "Au", "Au", "Au", "Au", "Au", "Au", "Au", "Au", "Au", "Au", "Au", "Au", "Au", "Au", "Au", "Au", "Au", "Au", "Au", "Au", "Au", "Au", "Au", "Au", "Au", "Au", "Au", "Au", "Au", "Au", "Au", "Au", "Au", "Au", "Au", "Au", "Au", "Au", "Au", "Au", "Au", "Au", "Au", "Au", "Au", "Au", "Au", "Au", "Au", "Au", "Au", "Au", "Au", "Au", "Au", "Au", "Au", "Au", "Au", "Au", "Au", "Au", "Au", "Au", "Au", "Au", "Au", "Au", "Au"], "cell": [[12.3729, 0.0, 0.0], [0.0, 12.3729, 0.0], [0.0, 0.0, 12.3729]], "positions": [[0.001141, 0.002503, 0.005775], [0.001141, 2.119104, 2.122376], [2.117742, 0.002503, 2.122376], [2.117742, 2.119104, 0.005775], [0.001141, 0.002503, 4.113384], [0.001141, 2.059023, 6.192225], [2.057661, 0.002503, 6.192225], [2.069561, 2.070923, 4.142477], [0.001141, 0.002503, 8.271067], [0.001141, 2.119104, 10.262074], [2.117742, 0.002503, 10.262074], [2.069561, 2.070923, 8.241973], [0.001141, 4.110112, 0.005775], [0.001141, 6.188953, 2.062295], [2.069561, 4.139205, 2.074195], [2.057661, 6.188953, 0.005775], [0.001141, 4.153102, 4.156374], [0.001141, 6.188953, 6.192225], [2.069561, 4.127232, 6.192225], [2.069561, 6.188953, 4.130504], [0.001141, 4.153102, 8.228077], [0.001141, 6.188953, 10.322155], [2.069561, 4.139205, 10.310255], [2.069561, 6.188953, 8.253947], [0.001141, 8.267795, 0.005775], [0.001141, 10.258802, 2.122376], [2.069561, 8.238701, 2.074195], [2.117742, 10.258802, 0.005775], [0.001141, 8.224805, 4.156374], [0.001141, 10.318883, 6.192225], [2.069561, 8.250675, 6.192225], [2.069561, 10.306983, 4.142477], [0.001141, 8.224805, 8.228077], [0.001141, 10.258802, 10.262074], [2.069561, 8.238701, 10.310255], [2.069561, 10.306983, 8.241973], [4.10875, 0.002503, 0.005775], [4.137843, 2.070923, 2.074195], [6.187591, 0.002503, 2.062295], [6.187591, 2.059023, 0.005775], [4.15174, 0.002503, 4.156374], [4.12587, 2.070923, 6.192225], [6.187591, 0.002503, 6.192225], [6.187591, 2.070923, 4.130504], [4.15174, 0.002503, 8.228077], [4.137843, 2.070923, 10.310255], [6.187591, 0.002503, 10.322155], [6.187591, 2.070923, 8.253947], [4.15174, 4.153102, 0.005775], [4.12587, 6.188953, 2.074195], [6.187591, 4.127232, 2.074195], [6.187591, 6.188953, 0.005775], [4.128142, 4.129504, 4.132776], [4.127867, 6.188953, 6.192225], [6.187591, 4.129228, 6.192225], [6.187591, 6.188953, 4.1325], [4.128142, 4.129504, 8.251674], [4.12587, 6.188953, 10.310255], [6.187591, 4.127232, 10.310255], [6.187591, 6.188953, 8.25195], [4.15174, 8.224805, 0.005775], [4.137843, 10.306983, 2.074195], [6.187591, 8.250675, 2.074195], [6.187591, 10.318883, 0.005775], [4.128142, 8.248402, 4.132776], [4.12587, 10.306983, 6.192225], [6.187591, 8.248678, 6.192225], [6.187591, 10.306983, 4.130504], [4.128142, 8.248402, 8.251674], [4.137843, 10.306983, 10.310255], [6.187591, 8.250675, 10.310255], [6.187591, 10.306983, 8.253947], [8.266433, 0.002503, 0.005775], [8.237339, 2.070923, 2.074195], [10.25744, 0.002503, 2.122376], [10.25744, 2.119104, 0.005775], [8.223443, 0.002503, 4.156374], [8.249313, 2.070923, 6.192225], [10.317521, 0.002503, 6.192225], [10.305621, 2.070923, 4.142477], [8.223443, 0.002503, 8.228077], [8.237339, 2.070923, 10.310255], [10.25744, 0.002503, 10.262074], [10.305621, 2.070923, 8.241973], [8.223443, 4.153102, 0.005775], [8.249313, 6.188953, 2.074195], [10.305621, 4.139205, 2.074195], [10.317521, 6.188953, 0.005775], [8.24704, 4.129504, 4.132776], [8.247316, 6.188953, 6.192225], [10.305622, 4.127232, 6.192225], [10.305622, 6.188953, 4.130504], [8.24704, 4.129504, 8.251674], [8.249313, 6.188953, 10.310255], [10.305621, 4.139205, 10.310255], [10.305622, 6.188953, 8.253947], [8.223443, 8.224805, 0.005775], [8.237339, 10.306983, 2.074195], [10.305621, 8.238701, 2.074195], [10.25744, 10.258802, 0.005775], [8.24704, 8.248402, 4.132776], [8.249313, 10.306983, 6.192225], [10.305622, 8.250675, 6.192225], [10.305621, 10.306983, 4.142477], [8.24704, 8.248402, 8.251674], [8.237339, 10.306983, 10.310255], [10.305621, 8.238701, 10.310255], [10.305621, 10.306983, 8.241973]]}}, {"cell": "clean Σ9(221) tilt boundary", "k_mesh": [4, 4, 2], "energy_eV": -1263693.6479817806, "stress_GPa": [[1.8215, -0.0, -0.0], [-0.0, 0.8446, -0.0224], [-0.0, -0.0224, 0.1522]], "total_site_moment_bohr_magnetons": 0.0, "start_made_by": "relaxation in the learned potential PET-OMat", "start_angstrom": {"symbols": ["Au", "Au", "Au", "Au", "Au", "Au", "Au", "Au", "Au", "Au", "Au", "Au", "Au", "Au", "Au", "Au", "Au", "Au", "Au", "Au", "Au", "Au", "Au", "Au", "Au", "Au", "Au", "Au", "Au", "Au", "Au", "Au", "Au", "Au", "Au", "Au", "Au", "Au", "Au", "Au", "Au", "Au", "Au", "Au", "Au", "Au", "Au", "Au", "Au", "Au", "Au", "Au", "Au", "Au", "Au", "Au", "Au", "Au", "Au", "Au", "Au", "Au", "Au", "Au", "Au", "Au", "Au", "Au", "Au", "Au", "Au", "Au", "Au", "Au", "Au", "Au", "Au", "Au", "Au", "Au", "Au", "Au", "Au", "Au", "Au", "Au", "Au", "Au", "Au", "Au", "Au", "Au", "Au", "Au", "Au", "Au"], "cell": [[8.748961, -0.0, -0.0], [-0.0, 8.748961, -0.0], [-0.0, 0.874896, 22.723757]], "positions": [[0.733412, 8.960013, 17.651786], [2.191572, 2.654693, 18.190773], [0.733412, 5.008933, 18.8799], [2.191572, 7.443583, 19.701152], [0.733412, 1.157521, 20.371398], [2.191572, 3.588873, 20.951993], [0.733412, 5.997183, 21.730097], [2.191572, 8.419217, 22.417087], [0.733412, 1.274692, 0.333305], [2.191572, 3.696726, 1.020296], [0.733412, 6.105035, 1.798399], [2.191572, 8.536388, 2.378995], [0.733412, 2.250326, 3.049241], [2.191572, 4.684976, 3.870492], [0.733412, 7.039216, 4.559619], [2.191572, 0.733896, 5.098607], [2.191572, 6.579051, 16.989356], [0.733412, 2.227644, 15.759791], [2.191572, 4.598527, 15.063931], [0.733412, 7.06246, 14.569688], [2.191572, 0.665099, 13.858661], [0.733412, 3.07793, 13.030464], [2.191572, 5.591557, 12.386317], [0.733412, 8.031318, 11.790418], [2.191572, 1.662591, 10.959975], [0.733412, 4.102352, 10.364076], [2.191572, 6.615979, 9.719929], [0.733412, 9.02881, 8.891731], [2.191572, 2.631449, 8.180705], [0.733412, 5.095382, 7.686462], [2.191572, 7.466265, 6.990602], [0.733412, 3.114858, 5.761037], [3.649732, 8.960013, 17.651786], [5.107893, 2.654693, 18.190773], [3.649732, 5.008933, 18.8799], [5.107893, 7.443583, 19.701152], [3.649732, 1.157521, 20.371398], [5.107893, 3.588873, 20.951993], [3.649732, 5.997183, 21.730097], [5.107893, 8.419217, 22.417087], [3.649732, 1.274692, 0.333305], [5.107893, 3.696726, 1.020296], [3.649732, 6.105035, 1.798399], [5.107893, 8.536388, 2.378995], [3.649732, 2.250326, 3.049241], [5.107893, 4.684976, 3.870492], [3.649732, 7.039216, 4.559619], [5.107893, 0.733896, 5.098607], [5.107893, 6.579051, 16.989356], [3.649732, 2.227644, 15.759791], [5.107893, 4.598527, 15.063931], [3.649732, 7.06246, 14.569688], [5.107893, 0.665099, 13.858661], [3.649732, 3.07793, 13.030464], [5.107893, 5.591557, 12.386317], [3.649732, 8.031318, 11.790418], [5.107893, 1.662591, 10.959975], [3.649732, 4.102352, 10.364076], [5.107893, 6.615979, 9.719929], [3.649732, 9.02881, 8.891731], [5.107893, 2.631449, 8.180705], [3.649732, 5.095382, 7.686462], [5.107893, 7.466265, 6.990602], [3.649732, 3.114858, 5.761037], [6.566053, 8.960013, 17.651786], [8.024213, 2.654693, 18.190773], [6.566053, 5.008933, 18.8799], [8.024213, 7.443583, 19.701152], [6.566053, 1.157521, 20.371398], [8.024213, 3.588873, 20.951993], [6.566053, 5.997183, 21.730097], [8.024213, 8.419217, 22.417087], [6.566053, 1.274692, 0.333305], [8.024213, 3.696726, 1.020296], [6.566053, 6.105035, 1.798399], [8.024213, 8.536388, 2.378995], [6.566053, 2.250326, 3.049241], [8.024213, 4.684976, 3.870492], [6.566053, 7.039216, 4.559619], [8.024213, 0.733896, 5.098607], [8.024213, 6.579051, 16.989356], [6.566053, 2.227644, 15.759791], [8.024213, 4.598527, 15.063931], [6.566053, 7.06246, 14.569688], [8.024213, 0.665099, 13.858661], [6.566053, 3.07793, 13.030464], [8.024213, 5.591557, 12.386317], [6.566053, 8.031318, 11.790418], [8.024213, 1.662591, 10.959975], [6.566053, 4.102352, 10.364076], [8.024213, 6.615979, 9.719929], [6.566053, 9.02881, 8.891731], [8.024213, 2.631449, 8.180705], [6.566053, 5.095382, 7.686462], [8.024213, 7.466265, 6.990602], [6.566053, 3.114858, 5.761037]]}, "relaxed_by_dft_angstrom": {"symbols": ["Au", "Au", "Au", "Au", "Au", "Au", "Au", "Au", "Au", "Au", "Au", "Au", "Au", "Au", "Au", "Au", "Au", "Au", "Au", "Au", "Au", "Au", "Au", "Au", "Au", "Au", "Au", "Au", "Au", "Au", "Au", "Au", "Au", "Au", "Au", "Au", "Au", "Au", "Au", "Au", "Au", "Au", "Au", "Au", "Au", "Au", "Au", "Au", "Au", "Au", "Au", "Au", "Au", "Au", "Au", "Au", "Au", "Au", "Au", "Au", "Au", "Au", "Au", "Au", "Au", "Au", "Au", "Au", "Au", "Au", "Au", "Au", "Au", "Au", "Au", "Au", "Au", "Au", "Au", "Au", "Au", "Au", "Au", "Au", "Au", "Au", "Au", "Au", "Au", "Au", "Au", "Au", "Au", "Au", "Au", "Au"], "cell": [[8.748961, 0.0, 0.0], [0.0, 8.748961, 0.0], [0.0, 0.874896, 22.723757]], "positions": [[0.733412, 8.955521, 17.629233], [2.191572, 2.656861, 18.177018], [0.733412, 5.007063, 18.882518], [2.191572, 7.455437, 19.694462], [0.733412, 1.166417, 20.348328], [2.191572, 3.591299, 20.96301], [0.733412, 6.002419, 21.722182], [2.191572, 8.431066, 22.413244], [0.733412, 1.262843, 0.337149], [2.191572, 3.69149, 1.02821], [0.733412, 6.10261, 1.787383], [2.191572, 8.527492, 2.402065], [0.733412, 2.238472, 3.055931], [2.191572, 4.686846, 3.867875], [0.733412, 7.037048, 4.573375], [2.191572, 0.738388, 5.12116], [2.191572, 6.568374, 16.993431], [0.733412, 2.22723, 15.748321], [2.191572, 4.59751, 15.075037], [0.733412, 7.068918, 14.577137], [2.191572, 0.666951, 13.856788], [0.733412, 3.088457, 13.025806], [2.191572, 5.590352, 12.39871], [0.733412, 8.030089, 11.785881], [2.191572, 1.66382, 10.964511], [0.733412, 4.103557, 10.351683], [2.191572, 6.605452, 9.724587], [0.733412, 9.026958, 8.893605], [2.191572, 2.624991, 8.173255], [0.733412, 5.096399, 7.675355], [2.191572, 7.466679, 7.002071], [0.733412, 3.125535, 5.756962], [3.649732, 8.955521, 17.629233], [5.107893, 2.656861, 18.177018], [3.649732, 5.007063, 18.882518], [5.107893, 7.455437, 19.694462], [3.649732, 1.166417, 20.348328], [5.107893, 3.591299, 20.96301], [3.649732, 6.002419, 21.722182], [5.107893, 8.431066, 22.413244], [3.649732, 1.262843, 0.337149], [5.107893, 3.69149, 1.02821], [3.649732, 6.10261, 1.787383], [5.107893, 8.527492, 2.402065], [3.649732, 2.238472, 3.055931], [5.107893, 4.686846, 3.867875], [3.649732, 7.037048, 4.573375], [5.107893, 0.738388, 5.12116], [5.107893, 6.568374, 16.993431], [3.649732, 2.22723, 15.748321], [5.107893, 4.59751, 15.075037], [3.649732, 7.068918, 14.577137], [5.107893, 0.666951, 13.856788], [3.649732, 3.088457, 13.025806], [5.107893, 5.590352, 12.39871], [3.649732, 8.030089, 11.785881], [5.107893, 1.66382, 10.964511], [3.649732, 4.103557, 10.351683], [5.107893, 6.605452, 9.724587], [3.649732, 9.026958, 8.893605], [5.107893, 2.624991, 8.173255], [3.649732, 5.096399, 7.675355], [5.107893, 7.466679, 7.002071], [3.649732, 3.125535, 5.756962], [6.566053, 8.955521, 17.629233], [8.024213, 2.656861, 18.177018], [6.566053, 5.007063, 18.882518], [8.024213, 7.455437, 19.694462], [6.566053, 1.166417, 20.348328], [8.024213, 3.591299, 20.96301], [6.566053, 6.002419, 21.722182], [8.024213, 8.431066, 22.413244], [6.566053, 1.262843, 0.337149], [8.024213, 3.69149, 1.02821], [6.566053, 6.10261, 1.787383], [8.024213, 8.527492, 2.402065], [6.566053, 2.238472, 3.055931], [8.024213, 4.686846, 3.867875], [6.566053, 7.037048, 4.573375], [8.024213, 0.738388, 5.12116], [8.024213, 6.568374, 16.993431], [6.566053, 2.22723, 15.748321], [8.024213, 4.59751, 15.075037], [6.566053, 7.068918, 14.577137], [8.024213, 0.666951, 13.856788], [6.566053, 3.088457, 13.025806], [8.024213, 5.590352, 12.39871], [6.566053, 8.030089, 11.785881], [8.024213, 1.66382, 10.964511], [6.566053, 4.103557, 10.351683], [8.024213, 6.605452, 9.724587], [6.566053, 9.026958, 8.893605], [8.024213, 2.624991, 8.173255], [6.566053, 5.096399, 7.675355], [8.024213, 7.466679, 7.002071], [6.566053, 3.125535, 5.756962]]}}, {"cell": "Σ9(221) tilt boundary with one Br", "site": "in place of one Au, 0.6 Å from site 3, with like sites only 2.92 Å apart, 13 neighbours at 2.65–3.53 Å and the next at 3.81", "energy_from_the_grain_eV": -0.675, "k_mesh": [4, 4, 2], "energy_eV": -1253322.0924173726, "stress_GPa": [[1.1694, -0.0, -0.0], [-0.0, 0.1264, 0.0636], [-0.0, 0.0636, -0.3705]], "total_site_moment_bohr_magnetons": 0.0, "start_made_by": "relaxation in the learned potential PET-OMat", "start_angstrom": {"symbols": ["Au", "Au", "Au", "Au", "Au", "Au", "Au", "Au", "Au", "Au", "Au", "Au", "Au", "Au", "Au", "Au", "Au", "Au", "Au", "Au", "Au", "Au", "Au", "Au", "Au", "Au", "Au", "Au", "Au", "Au", "Au", "Au", "Au", "Au", "Au", "Au", "Au", "Au", "Au", "Au", "Au", "Au", "Au", "Au", "Au", "Au", "Au", "Au", "Au", "Au", "Au", "Au", "Au", "Au", "Au", "Au", "Au", "Au", "Au", "Au", "Au", "Au", "Au", "Au", "Au", "Au", "Au", "Au", "Au", "Au", "Au", "Au", "Au", "Au", "Au", "Au", "Au", "Au", "Au", "Br", "Au", "Au", "Au", "Au", "Au", "Au", "Au", "Au", "Au", "Au", "Au", "Au", "Au", "Au", "Au", "Au"], "cell": [[8.748961, 0.0, 0.0], [0.0, 8.748961, 0.0], [0.0, 0.874896, 22.723757]], "positions": [[0.734348, 8.947596, 17.631844], [2.192241, 2.651777, 18.179557], [0.733788, 5.001908, 18.884014], [2.189235, 7.462251, 19.681728], [0.734528, 1.175708, 20.345724], [2.189324, 3.595247, 20.963401], [0.731682, 6.017171, 21.710909], [2.195309, 8.454501, 22.399324], [0.725988, 1.264396, 0.346607], [2.201654, 3.709837, 0.983117], [0.72243, 6.137911, 1.743602], [2.173794, 8.547859, 2.411021], [0.729496, 2.253258, 3.051874], [2.214506, 4.695241, 3.770407], [0.748982, 7.029836, 4.529396], [2.223985, 0.77409, 5.100844], [2.193628, 6.556951, 16.994253], [0.735001, 2.216531, 15.759028], [2.19188, 4.585405, 15.080318], [0.735519, 7.062847, 14.590963], [2.19545, 0.659882, 13.867449], [0.736047, 3.068956, 13.044261], [2.194388, 5.593293, 12.414849], [0.741215, 8.029334, 11.80701], [2.202209, 1.660905, 10.95284], [0.743013, 4.094028, 10.406626], [2.203209, 6.621336, 9.738429], [0.727465, 8.996626, 8.91448], [2.180111, 2.586736, 8.147387], [0.782622, 5.0734, 7.757701], [2.187283, 7.459258, 6.973416], [0.79979, 3.28361, 5.713791], [3.650677, 8.94764, 17.619218], [5.109112, 2.651777, 18.179557], [3.650677, 4.99981, 18.877975], [5.112118, 7.462251, 19.681728], [3.650677, 1.177365, 20.331092], [5.112029, 3.595247, 20.963401], [3.650677, 6.025663, 21.67982], [5.106044, 8.454501, 22.399324], [3.650677, 1.262165, 0.329236], [5.099699, 3.709837, 0.983117], [3.650677, 6.14201, 1.74446], [5.127559, 8.547859, 2.411021], [3.650677, 2.247859, 3.025687], [5.086847, 4.695241, 3.770407], [3.650677, 7.048862, 4.558618], [5.077368, 0.77409, 5.100844], [5.107725, 6.556951, 16.994253], [3.650677, 2.222363, 15.751152], [5.109473, 4.585405, 15.080318], [3.650677, 7.056777, 14.580645], [5.105903, 0.659882, 13.867449], [3.650677, 3.079759, 13.027585], [5.106966, 5.593293, 12.414849], [3.650677, 8.037979, 11.794068], [5.099144, 1.660905, 10.95284], [3.650677, 4.104699, 10.366073], [5.098144, 6.621336, 9.738429], [3.650677, 9.02269, 8.851817], [5.121242, 2.586736, 8.147387], [3.650677, 5.083867, 7.712629], [5.11407, 7.459258, 6.973416], [3.650677, 3.174444, 5.743455], [6.567005, 8.947596, 17.631844], [8.025157, 2.650708, 18.184674], [6.567565, 5.001908, 18.884014], [8.025157, 7.452746, 19.683632], [6.566826, 1.175708, 20.345724], [8.025157, 3.596928, 20.970071], [6.569671, 6.017171, 21.710909], [8.025157, 8.455012, 22.392179], [6.575365, 1.264396, 0.346607], [8.025157, 3.700004, 1.016718], [6.578923, 6.137911, 1.743602], [8.025157, 8.564565, 2.473525], [6.571857, 2.253258, 3.051874], [8.025157, 4.697203, 3.813304], [6.552372, 7.029836, 4.529396], [8.025157, 0.835804, 5.754871], [8.025157, 6.55987, 16.994859], [6.566352, 2.216531, 15.759028], [8.025157, 4.582866, 15.092349], [6.565835, 7.062847, 14.590963], [8.025157, 0.657047, 13.871725], [6.565307, 3.068956, 13.044261], [8.025157, 5.589055, 12.435573], [6.560138, 8.029334, 11.80701], [8.025157, 1.640965, 10.983658], [6.55834, 4.094028, 10.406626], [8.025157, 6.59559, 9.776271], [6.573888, 8.996626, 8.91448], [8.025157, 2.684192, 8.248917], [6.518731, 5.0734, 7.757701], [8.025157, 7.2498, 7.009437], [6.501563, 3.28361, 5.713791]]}, "relaxed_by_dft_angstrom": {"symbols": ["Au", "Au", "Au", "Au", "Au", "Au", "Au", "Au", "Au", "Au", "Au", "Au", "Au", "Au", "Au", "Au", "Au", "Au", "Au", "Au", "Au", "Au", "Au", "Au", "Au", "Au", "Au", "Au", "Au", "Au", "Au", "Au", "Au", "Au", "Au", "Au", "Au", "Au", "Au", "Au", "Au", "Au", "Au", "Au", "Au", "Au", "Au", "Au", "Au", "Au", "Au", "Au", "Au", "Au", "Au", "Au", "Au", "Au", "Au", "Au", "Au", "Au", "Au", "Au", "Au", "Au", "Au", "Au", "Au", "Au", "Au", "Au", "Au", "Au", "Au", "Au", "Au", "Au", "Au", "Br", "Au", "Au", "Au", "Au", "Au", "Au", "Au", "Au", "Au", "Au", "Au", "Au", "Au", "Au", "Au", "Au"], "cell": [[8.748961, 0.0, 0.0], [0.0, 8.748961, 0.0], [0.0, 0.874896, 22.723757]], "positions": [[0.732202, 8.951926, 17.629215], [2.193178, 2.656443, 18.182616], [0.735253, 5.003849, 18.8871], [2.189081, 7.463428, 19.684565], [0.735477, 1.172422, 20.347292], [2.191403, 3.591952, 20.964042], [0.733791, 6.009684, 21.712887], [2.195432, 8.446679, 22.396645], [0.725757, 1.268652, 0.3388], [2.197726, 3.707253, 0.992136], [0.722147, 6.133968, 1.743247], [2.170686, 8.550603, 2.394797], [0.725635, 2.249969, 3.057387], [2.219535, 4.69497, 3.776106], [0.74821, 7.021074, 4.511095], [2.224712, 0.759314, 5.077601], [2.195592, 6.563578, 16.99834], [0.737052, 2.22927, 15.764853], [2.194749, 4.594685, 15.07608], [0.733891, 7.06354, 14.592234], [2.192927, 0.661696, 13.87401], [0.736032, 3.067417, 13.046499], [2.192939, 5.586421, 12.408524], [0.739891, 8.022363, 11.815113], [2.201138, 1.650527, 10.959572], [0.74469, 4.087584, 10.404995], [2.202879, 6.625407, 9.733636], [0.731207, 8.997506, 8.916079], [2.181709, 2.598424, 8.164168], [0.780588, 5.081729, 7.759083], [2.187903, 7.467182, 6.964591], [0.812159, 3.289697, 5.71757], [3.650677, 8.952142, 17.619825], [5.108175, 2.656443, 18.182616], [3.650677, 5.004189, 18.884064], [5.112272, 7.463428, 19.684565], [3.650677, 1.17485, 20.334199], [5.10995, 3.591952, 20.964042], [3.650677, 6.015672, 21.689645], [5.105921, 8.446679, 22.396645], [3.650677, 1.265395, 0.333244], [5.103627, 3.707253, 0.992136], [3.650677, 6.144009, 1.744914], [5.130667, 8.550603, 2.394797], [3.650677, 2.25316, 3.030295], [5.081818, 4.69497, 3.776106], [3.650677, 7.042866, 4.550983], [5.076642, 0.759314, 5.077601], [5.105762, 6.563578, 16.99834], [3.650677, 2.228817, 15.754306], [5.106604, 4.594685, 15.07608], [3.650677, 7.062205, 14.580038], [5.108427, 0.661696, 13.87401], [3.650677, 3.075747, 13.026606], [5.108415, 5.586421, 12.408524], [3.650677, 8.030026, 11.800783], [5.100215, 1.650527, 10.959572], [3.650677, 4.104233, 10.365871], [5.098474, 6.625407, 9.733636], [3.650677, 9.026325, 8.855258], [5.119645, 2.598424, 8.164168], [3.650677, 5.09184, 7.705185], [5.11345, 7.467182, 6.964591], [3.650677, 3.149502, 5.756186], [6.569151, 8.951926, 17.629215], [8.025157, 2.653894, 18.189419], [6.566101, 5.003849, 18.8871], [8.025157, 7.451122, 19.682948], [6.565876, 1.172422, 20.347292], [8.025157, 3.597107, 20.970557], [6.567562, 6.009684, 21.712887], [8.025157, 8.44433, 22.3843], [6.575596, 1.268652, 0.3388], [8.025157, 3.698684, 1.020799], [6.579206, 6.133968, 1.743247], [8.025157, 8.561273, 2.444036], [6.575718, 2.249969, 3.057387], [8.025157, 4.687818, 3.817002], [6.553143, 7.021074, 4.511095], [8.025157, 0.854238, 5.762212], [8.025157, 6.559542, 16.998869], [6.564301, 2.22927, 15.764853], [8.025157, 4.589566, 15.086817], [6.567462, 7.06354, 14.592234], [8.025157, 0.659658, 13.881183], [6.565321, 3.067417, 13.046499], [8.025157, 5.580926, 12.42382], [6.561462, 8.022363, 11.815113], [8.025157, 1.633383, 10.990201], [6.556663, 4.087584, 10.404995], [8.025157, 6.606238, 9.768032], [6.570146, 8.997506, 8.916079], [8.025157, 2.690797, 8.264446], [6.520765, 5.081729, 7.759083], [8.025157, 7.253701, 6.989831], [6.489194, 3.289697, 5.71757]]}}, {"cell": "Σ9(221) tilt boundary with one Br", "site": "in place of one Au, 0.8 Å from site 6, with like sites only 2.92 Å apart, 6 neighbours at 2.73–3.06 Å and the next at 3.41", "energy_from_the_grain_eV": -0.564, "k_mesh": [4, 4, 2], "energy_eV": -1253321.9796367374, "stress_GPa": [[0.8358, -0.0, -0.0], [-0.0, -0.0089, -0.0004], [-0.0, -0.0004, -0.4015]], "total_site_moment_bohr_magnetons": 0.0, "start_made_by": "relaxation in the learned potential PET-OMat", "start_angstrom": {"symbols": ["Au", "Au", "Au", "Au", "Au", "Au", "Au", "Au", "Au", "Au", "Au", "Au", "Au", "Au", "Au", "Au", "Au", "Au", "Au", "Au", "Au", "Au", "Au", "Au", "Au", "Au", "Au", "Au", "Au", "Au", "Au", "Au", "Au", "Au", "Au", "Au", "Au", "Au", "Au", "Au", "Au", "Au", "Au", "Au", "Au", "Au", "Au", "Au", "Au", "Au", "Au", "Au", "Au", "Au", "Au", "Au", "Au", "Au", "Au", "Au", "Au", "Au", "Au", "Au", "Au", "Au", "Br", "Au", "Au", "Au", "Au", "Au", "Au", "Au", "Au", "Au", "Au", "Au", "Au", "Au", "Au", "Au", "Au", "Au", "Au", "Au", "Au", "Au", "Au", "Au", "Au", "Au", "Au", "Au", "Au", "Au"], "cell": [[8.748961, 0.0, 0.0], [0.0, 8.748961, 0.0], [0.0, 0.874896, 22.723757]], "positions": [[0.784297, 8.967884, 17.660518], [2.192516, 2.720358, 18.181744], [0.746351, 5.046155, 18.948045], [2.192516, 7.473913, 19.724639], [0.754109, 1.174589, 20.430266], [2.192516, 3.599768, 21.007549], [0.715711, 6.001945, 21.731911], [2.192516, 8.414757, 22.458405], [0.746641, 1.244089, 0.406856], [2.192516, 3.694542, 1.043788], [0.734318, 6.090675, 1.803103], [2.192516, 8.503492, 2.463424], [0.733406, 2.248893, 3.078978], [2.192516, 4.697433, 3.889825], [0.731985, 7.044019, 4.595875], [2.192516, 0.758983, 5.148375], [2.192516, 6.559984, 16.988432], [0.719214, 2.24355, 15.7608], [2.192516, 4.591818, 15.078558], [0.756352, 7.059654, 14.496608], [2.192516, 0.686442, 13.858511], [0.738399, 3.086732, 13.027296], [2.192516, 5.582968, 12.376], [0.73634, 8.051437, 11.765809], [2.192516, 1.680756, 10.959443], [0.733512, 4.108753, 10.347129], [2.192516, 6.616152, 9.720514], [0.732111, 9.04524, 8.901116], [2.192516, 2.637687, 8.171775], [0.734964, 5.113187, 7.677202], [2.192516, 7.485589, 7.015017], [0.730342, 3.141932, 5.767795], [3.600736, 8.967884, 17.660518], [5.017808, 2.519708, 18.280798], [3.638682, 5.046155, 18.948045], [5.108866, 7.465064, 19.69991], [3.630924, 1.174589, 20.430266], [5.110141, 3.588159, 21.015787], [3.669321, 6.001945, 21.731911], [5.120657, 8.4058, 22.443553], [3.638392, 1.244089, 0.406856], [5.116553, 3.692548, 1.043413], [3.650715, 6.090675, 1.803103], [5.109403, 8.521692, 2.428003], [3.651627, 2.248893, 3.078978], [5.11, 4.697419, 3.880736], [3.653047, 7.044019, 4.595875], [5.10929, 0.752949, 5.136398], [5.004232, 6.707554, 16.907825], [3.665818, 2.24355, 15.7608], [5.102347, 4.614991, 15.037741], [3.62868, 7.059654, 14.496608], [5.106193, 0.673083, 13.862089], [3.646634, 3.086732, 13.027296], [5.11353, 5.598669, 12.370193], [3.648693, 8.051437, 11.765809], [5.112724, 1.680393, 10.974268], [3.651521, 4.108753, 10.347129], [5.111015, 6.618437, 9.719748], [3.652922, 9.04524, 8.901116], [5.108902, 2.642002, 8.180026], [3.650069, 5.113187, 7.677202], [5.108665, 7.484919, 7.014341], [3.654691, 3.141932, 5.767795], [6.566997, 8.931255, 17.660538], [8.116186, 2.519708, 18.280798], [6.566997, 4.776224, 18.203554], [8.025128, 7.465064, 19.69991], [6.566997, 1.164816, 20.391394], [8.023852, 3.588159, 21.015787], [6.566997, 5.977239, 21.673063], [8.013337, 8.4058, 22.443553], [6.566997, 1.249531, 0.370679], [8.017441, 3.692548, 1.043413], [6.566997, 6.098113, 1.810735], [8.024591, 8.521692, 2.428003], [6.566997, 2.242792, 3.071819], [8.023994, 4.697419, 3.880736], [6.566997, 7.049243, 4.593197], [8.024704, 0.752949, 5.136398], [8.129762, 6.707554, 16.907825], [6.566997, 2.210592, 15.779882], [8.031647, 4.614991, 15.037741], [6.566997, 7.065135, 14.542764], [8.027801, 0.673083, 13.862089], [6.566997, 3.089656, 13.047062], [8.020463, 5.598669, 12.370193], [6.566997, 8.05175, 11.776836], [8.02127, 1.680393, 10.974268], [6.566997, 4.105902, 10.351862], [8.022978, 6.618437, 9.719748], [6.566997, 9.048037, 8.896714], [8.025091, 2.642002, 8.180026], [6.566997, 5.112004, 7.677226], [8.025329, 7.484919, 7.014341], [6.566997, 3.140518, 5.766025]]}, "relaxed_by_dft_angstrom": {"symbols": ["Au", "Au", "Au", "Au", "Au", "Au", "Au", "Au", "Au", "Au", "Au", "Au", "Au", "Au", "Au", "Au", "Au", "Au", "Au", "Au", "Au", "Au", "Au", "Au", "Au", "Au", "Au", "Au", "Au", "Au", "Au", "Au", "Au", "Au", "Au", "Au", "Au", "Au", "Au", "Au", "Au", "Au", "Au", "Au", "Au", "Au", "Au", "Au", "Au", "Au", "Au", "Au", "Au", "Au", "Au", "Au", "Au", "Au", "Au", "Au", "Au", "Au", "Au", "Au", "Au", "Au", "Br", "Au", "Au", "Au", "Au", "Au", "Au", "Au", "Au", "Au", "Au", "Au", "Au", "Au", "Au", "Au", "Au", "Au", "Au", "Au", "Au", "Au", "Au", "Au", "Au", "Au", "Au", "Au", "Au", "Au"], "cell": [[8.748961, 0.0, 0.0], [0.0, 8.748961, 0.0], [0.0, 0.874896, 22.723757]], "positions": [[0.791613, 8.976338, 17.666177], [2.192516, 2.744183, 18.173415], [0.74567, 5.051206, 18.976994], [2.192516, 7.466511, 19.731405], [0.752696, 1.162691, 20.433924], [2.192516, 3.590885, 21.007977], [0.713623, 6.00053, 21.744678], [2.192516, 8.410156, 22.454516], [0.743095, 1.2527, 0.396278], [2.192516, 3.699781, 1.04414], [0.734792, 6.099491, 1.80676], [2.192516, 8.516088, 2.446922], [0.732874, 2.251192, 3.074596], [2.192516, 4.691263, 3.889931], [0.732517, 7.037844, 4.588792], [2.192516, 0.749212, 5.135752], [2.192516, 6.555716, 17.006718], [0.711174, 2.249948, 15.761413], [2.192516, 4.598413, 15.083549], [0.758857, 7.06725, 14.498046], [2.192516, 0.694134, 13.867652], [0.737949, 3.089623, 13.029546], [2.192516, 5.585751, 12.378184], [0.738384, 8.053468, 11.766552], [2.192516, 1.681546, 10.959356], [0.734202, 4.112248, 10.349547], [2.192516, 6.61606, 9.716806], [0.732423, 9.039078, 8.899533], [2.192516, 2.635625, 8.175414], [0.735283, 5.107239, 7.673396], [2.192516, 7.480872, 7.006645], [0.730847, 3.127944, 5.766243], [3.593419, 8.976338, 17.666177], [5.000457, 2.510905, 18.290911], [3.639362, 5.051206, 18.976994], [5.117299, 7.448314, 19.701556], [3.632337, 1.162691, 20.433924], [5.111857, 3.591548, 21.011073], [3.67141, 6.00053, 21.744678], [5.124007, 8.407121, 22.441634], [3.641937, 1.2527, 0.396278], [5.117984, 3.701065, 1.04918], [3.650241, 6.099491, 1.80676], [5.107952, 8.528554, 2.419445], [3.652159, 2.251192, 3.074596], [5.108238, 4.694596, 3.884448], [3.652516, 7.037844, 4.588792], [5.109392, 0.745554, 5.132204], [4.98872, 6.72305, 16.914439], [3.673859, 2.249948, 15.761413], [5.10309, 4.623907, 15.035064], [3.626176, 7.06725, 14.498046], [5.106379, 0.674328, 13.85444], [3.647083, 3.089623, 13.029546], [5.114246, 5.603161, 12.369749], [3.646648, 8.053468, 11.766552], [5.111097, 1.680323, 10.970147], [3.650831, 4.112248, 10.349547], [5.110228, 6.615552, 9.717913], [3.65261, 9.039078, 8.899533], [5.108544, 2.637386, 8.180632], [3.64975, 5.107239, 7.673396], [5.109273, 7.477571, 7.010646], [3.654186, 3.127944, 5.766243], [6.566997, 8.938515, 17.671209], [8.133536, 2.510905, 18.290911], [6.566997, 4.744206, 18.146455], [8.016694, 7.448314, 19.701556], [6.566997, 1.166146, 20.397166], [8.022137, 3.591548, 21.011073], [6.566997, 5.976589, 21.68534], [8.009986, 8.407121, 22.441634], [6.566997, 1.261552, 0.366471], [8.01601, 3.701065, 1.04918], [6.566997, 6.10637, 1.820881], [8.026042, 8.528554, 2.419445], [6.566997, 2.242043, 3.068224], [8.025756, 4.694596, 3.884448], [6.566997, 7.04798, 4.59065], [8.024602, 0.745554, 5.132204], [8.145273, 6.72305, 16.914439], [6.566997, 2.203932, 15.77395], [8.030904, 4.623907, 15.035064], [6.566997, 7.071457, 14.554126], [8.027615, 0.674328, 13.85444], [6.566997, 3.090415, 13.043305], [8.019748, 5.603161, 12.369749], [6.566997, 8.050343, 11.774497], [8.022897, 1.680323, 10.970147], [6.566997, 4.105746, 10.351419], [8.023765, 6.615552, 9.717913], [6.566997, 9.041506, 8.894671], [8.02545, 2.637386, 8.180632], [6.566997, 5.105898, 7.673624], [8.024721, 7.477571, 7.010646], [6.566997, 3.129346, 5.765335]]}}, {"cell": "Σ9(221) tilt boundary with one Br", "site": "in place of one Au, 0.9 Å from site 4, with like sites only 2.92 Å apart, 7 neighbours at 2.77–3.08 Å and the next at 3.38", "energy_from_the_grain_eV": -0.512, "k_mesh": [4, 4, 2], "energy_eV": -1253321.9152800594, "stress_GPa": [[0.9885, -0.0, -0.0], [-0.0, 0.022, 0.1017], [-0.0, 0.1017, -0.6412]], "total_site_moment_bohr_magnetons": 0.0, "start_made_by": "relaxation in the learned potential PET-OMat", "start_angstrom": {"symbols": ["Au", "Au", "Au", "Au", "Au", "Au", "Au", "Au", "Au", "Au", "Au", "Au", "Au", "Au", "Au", "Au", "Au", "Au", "Au", "Au", "Au", "Au", "Au", "Au", "Au", "Au", "Au", "Au", "Br", "Au", "Au", "Au", "Au", "Au", "Au", "Au", "Au", "Au", "Au", "Au", "Au", "Au", "Au", "Au", "Au", "Au", "Au", "Au", "Au", "Au", "Au", "Au", "Au", "Au", "Au", "Au", "Au", "Au", "Au", "Au", "Au", "Au", "Au", "Au", "Au", "Au", "Au", "Au", "Au", "Au", "Au", "Au", "Au", "Au", "Au", "Au", "Au", "Au", "Au", "Au", "Au", "Au", "Au", "Au", "Au", "Au", "Au", "Au", "Au", "Au", "Au", "Au", "Au", "Au", "Au", "Au"], "cell": [[8.748961, 0.0, 0.0], [0.0, 8.748961, 0.0], [0.0, 0.874896, 22.723757]], "positions": [[0.734501, 8.964206, 17.641191], [2.192516, 2.670269, 18.18173], [0.734579, 5.019975, 18.884981], [2.192516, 7.473225, 19.697901], [0.732056, 1.1909, 20.344474], [2.192516, 3.615544, 20.959116], [0.732634, 6.028678, 21.71355], [2.192516, 8.464262, 22.395511], [0.730466, 1.295473, 0.322591], [2.192516, 3.728755, 1.010713], [0.733456, 6.149518, 1.762374], [2.192516, 8.557117, 2.364489], [0.732935, 2.278361, 3.024808], [2.192516, 4.755, 3.823636], [0.719751, 7.081414, 4.56829], [2.192516, 0.751852, 5.027908], [2.192516, 6.583631, 17.001584], [0.728558, 2.228155, 15.766021], [2.192516, 4.588447, 15.115092], [0.729837, 7.046028, 14.584613], [2.192516, 0.640481, 13.930385], [0.728501, 3.077603, 13.056767], [2.192516, 5.527718, 12.426446], [0.738598, 7.979367, 11.840534], [2.192516, 1.613745, 11.060575], [0.750384, 4.032197, 10.351153], [2.192516, 6.470932, 9.747935], [0.687185, 8.851466, 9.083834], [2.192516, 2.002986, 7.729205], [0.713865, 5.097779, 7.698762], [2.192516, 7.406366, 6.984909], [0.670002, 3.266318, 5.669782], [3.650532, 8.964206, 17.641191], [5.109619, 2.669942, 18.188752], [3.650454, 5.019975, 18.884981], [5.109429, 7.474656, 19.700637], [3.652977, 1.1909, 20.344474], [5.110936, 3.616938, 20.967296], [3.652399, 6.028678, 21.71355], [5.111142, 8.464619, 22.41057], [3.654567, 1.295473, 0.322591], [5.111263, 3.728799, 1.018736], [3.651577, 6.149518, 1.762374], [5.110753, 8.56999, 2.403999], [3.652098, 2.278361, 3.024808], [5.130439, 4.757571, 3.824173], [3.665282, 7.081414, 4.56829], [5.098524, 0.795763, 5.119349], [5.105717, 6.580953, 17.008915], [3.656475, 2.228155, 15.766021], [5.110196, 4.594747, 15.115676], [3.655196, 7.046028, 14.584613], [5.109869, 0.661624, 13.880917], [3.656532, 3.077603, 13.056767], [5.116912, 5.567307, 12.441139], [3.646435, 7.979367, 11.840534], [5.112533, 1.661839, 10.993669], [3.634649, 4.032197, 10.351153], [5.139361, 6.534767, 9.761091], [3.697848, 8.851466, 9.083834], [5.124967, 2.672755, 8.201749], [3.671168, 5.097779, 7.698762], [5.107153, 7.528695, 7.010326], [3.715031, 3.266318, 5.669782], [6.566997, 8.96315, 17.643125], [8.024375, 2.669942, 18.188752], [6.566997, 5.021317, 18.889615], [8.024565, 7.474656, 19.700637], [6.566997, 1.192066, 20.351268], [8.023058, 3.616938, 20.967296], [6.566997, 6.032107, 21.720398], [8.022852, 8.464619, 22.41057], [6.566997, 1.293833, 0.340328], [8.02273, 3.728799, 1.018736], [6.566997, 6.157013, 1.778895], [8.023241, 8.56999, 2.403999], [6.566997, 2.28134, 3.052292], [8.003555, 4.757571, 3.824173], [6.566997, 7.101133, 4.59465], [8.035469, 0.795763, 5.119349], [8.028277, 6.580953, 17.008915], [6.566997, 2.226086, 15.767716], [8.023798, 4.594747, 15.115676], [6.566997, 7.076443, 14.609158], [8.024125, 0.661624, 13.880917], [6.566997, 3.08491, 13.05852], [8.017081, 5.567307, 12.441139], [6.566997, 8.01944, 11.814113], [8.021461, 1.661839, 10.993669], [6.566997, 4.098825, 10.371793], [7.994633, 6.534767, 9.761091], [6.566997, 9.053167, 8.90763], [8.009027, 2.672755, 8.201749], [6.566997, 5.141427, 7.647284], [8.026841, 7.528695, 7.010326], [6.566997, 3.152297, 5.762266]]}, "relaxed_by_dft_angstrom": {"symbols": ["Au", "Au", "Au", "Au", "Au", "Au", "Au", "Au", "Au", "Au", "Au", "Au", "Au", "Au", "Au", "Au", "Au", "Au", "Au", "Au", "Au", "Au", "Au", "Au", "Au", "Au", "Au", "Au", "Br", "Au", "Au", "Au", "Au", "Au", "Au", "Au", "Au", "Au", "Au", "Au", "Au", "Au", "Au", "Au", "Au", "Au", "Au", "Au", "Au", "Au", "Au", "Au", "Au", "Au", "Au", "Au", "Au", "Au", "Au", "Au", "Au", "Au", "Au", "Au", "Au", "Au", "Au", "Au", "Au", "Au", "Au", "Au", "Au", "Au", "Au", "Au", "Au", "Au", "Au", "Au", "Au", "Au", "Au", "Au", "Au", "Au", "Au", "Au", "Au", "Au", "Au", "Au", "Au", "Au", "Au", "Au"], "cell": [[8.748961, 0.0, 0.0], [0.0, 8.748961, 0.0], [0.0, 0.874896, 22.723757]], "positions": [[0.734858, 8.969337, 17.643377], [2.192516, 2.675094, 18.186669], [0.734874, 5.024456, 18.887981], [2.192516, 7.476343, 19.701544], [0.732403, 1.191725, 20.350004], [2.192516, 3.616517, 20.960404], [0.732268, 6.029057, 21.716001], [2.192516, 8.46504, 22.400417], [0.730845, 1.300865, 0.325726], [2.192516, 3.728015, 1.014514], [0.734027, 6.145943, 1.759951], [2.192516, 8.558124, 2.361516], [0.733467, 2.27975, 3.035149], [2.192516, 4.748305, 3.828773], [0.714483, 7.069631, 4.560547], [2.192516, 0.726875, 5.013326], [2.192516, 6.588084, 17.004748], [0.729234, 2.234644, 15.769495], [2.192516, 4.594101, 15.113257], [0.728113, 7.043705, 14.586277], [2.192516, 0.641158, 13.93583], [0.734714, 3.072668, 13.058633], [2.192516, 5.541178, 12.429524], [0.740272, 7.990883, 11.844117], [2.192516, 1.623234, 11.038021], [0.757318, 4.0355, 10.365757], [2.192516, 6.49379, 9.753684], [0.673783, 8.8498, 9.087129], [2.192516, 1.937742, 7.668392], [0.722499, 5.088804, 7.725587], [2.192516, 7.378249, 6.975186], [0.650307, 3.286456, 5.674904], [3.650175, 8.969337, 17.643377], [5.108721, 2.676498, 18.185381], [3.650159, 5.024456, 18.887981], [5.108382, 7.476791, 19.698761], [3.65263, 1.191725, 20.350004], [5.111959, 3.618744, 20.961177], [3.652764, 6.029057, 21.716001], [5.111287, 8.465469, 22.404438], [3.654188, 1.300865, 0.325726], [5.111605, 3.722613, 1.014609], [3.651006, 6.145943, 1.759951], [5.109383, 8.569526, 2.397902], [3.651566, 2.27975, 3.035149], [5.138485, 4.756401, 3.808993], [3.67055, 7.069631, 4.560547], [5.094346, 0.78998, 5.119801], [5.102466, 6.585156, 17.006781], [3.655799, 2.234644, 15.769495], [5.114501, 4.594649, 15.1132], [3.65692, 7.043705, 14.586277], [5.106434, 0.659437, 13.880067], [3.650319, 3.072668, 13.058633], [5.114862, 5.569526, 12.443743], [3.644761, 7.990883, 11.844117], [5.111525, 1.661676, 10.991918], [3.627715, 4.0355, 10.365757], [5.139511, 6.539817, 9.766369], [3.71125, 8.8498, 9.087129], [5.132073, 2.688936, 8.220724], [3.662534, 5.088804, 7.725587], [5.108475, 7.512112, 7.005841], [3.734725, 3.286456, 5.674904], [6.566997, 8.964816, 17.643687], [8.025273, 2.676498, 18.185381], [6.566997, 5.027963, 18.883093], [8.025612, 7.476791, 19.698761], [6.566997, 1.196503, 20.346826], [8.022035, 3.618744, 20.961177], [6.566997, 6.031584, 21.717066], [8.022707, 8.465469, 22.404438], [6.566997, 1.29368, 0.337365], [8.022389, 3.722613, 1.014609], [6.566997, 6.155158, 1.761109], [8.024611, 8.569526, 2.397902], [6.566997, 2.275904, 3.053293], [7.995508, 4.756401, 3.808993], [6.566997, 7.107754, 4.578383], [8.039648, 0.78998, 5.119801], [8.031528, 6.585156, 17.006781], [6.566997, 2.220964, 15.766983], [8.019493, 4.594649, 15.1132], [6.566997, 7.079881, 14.610203], [8.027559, 0.659437, 13.880067], [6.566997, 3.073984, 13.059796], [8.019132, 5.569526, 12.443743], [6.566997, 8.019815, 11.816494], [8.022469, 1.661676, 10.991918], [6.566997, 4.10052, 10.392789], [7.994483, 6.539817, 9.766369], [6.566997, 9.060945, 8.88983], [8.001921, 2.688936, 8.220724], [6.566997, 5.139806, 7.657326], [8.025518, 7.512112, 7.005841], [6.566997, 3.139455, 5.766901]]}}, {"cell": "clean Σ11(113) tilt boundary", "k_mesh": [4, 4, 2], "energy_eV": -1263695.1050534805, "stress_GPa": [[1.6013, 0.0228, -0.0602], [0.0228, 1.009, -0.0839], [-0.0602, -0.0839, 0.1366]], "total_site_moment_bohr_magnetons": 0.0, "start_made_by": "relaxation in the learned potential PET-OMat", "start_angstrom": {"symbols": ["Au", "Au", "Au", "Au", "Au", "Au", "Au", "Au", "Au", "Au", "Au", "Au", "Au", "Au", "Au", "Au", "Au", "Au", "Au", "Au", "Au", "Au", "Au", "Au", "Au", "Au", "Au", "Au", "Au", "Au", "Au", "Au", "Au", "Au", "Au", "Au", "Au", "Au", "Au", "Au", "Au", "Au", "Au", "Au", "Au", "Au", "Au", "Au", "Au", "Au", "Au", "Au", "Au", "Au", "Au", "Au", "Au", "Au", "Au", "Au", "Au", "Au", "Au", "Au", "Au", "Au", "Au", "Au", "Au", "Au", "Au", "Au", "Au", "Au", "Au", "Au", "Au", "Au", "Au", "Au", "Au", "Au", "Au", "Au", "Au", "Au", "Au", "Au", "Au", "Au", "Au", "Au", "Au", "Au", "Au", "Au"], "cell": [[8.748961, 0.0, -0.0], [0.0, 9.672341, 0.0], [-1.45816, 0.322411, 20.203903]], "positions": [[1.474496, 0.889188, 15.903014], [1.472455, 3.501271, 17.052538], [0.012107, 1.27836, 18.371809], [0.009896, 3.880504, 19.562474], [2.925532, 1.340649, 0.649553], [2.923322, 3.942793, 1.840217], [1.462973, 1.719882, 3.159488], [1.460933, 4.331966, 4.309012], [0.013176, 3.117841, 14.535569], [1.46879, 0.89803, 13.159774], [1.469209, 3.515287, 12.022887], [0.009664, 1.307419, 10.686783], [2.925765, 3.913735, 9.525243], [1.46622, 1.705866, 8.18914], [1.466639, 4.323123, 7.052253], [2.922253, 2.103312, 5.676458], [2.932656, 5.725358, 15.903014], [2.930615, 8.337442, 17.052538], [1.470267, 6.114531, 18.371809], [1.468057, 8.716675, 19.562474], [4.383692, 6.17682, 0.649553], [4.381482, 8.778964, 1.840217], [2.921134, 6.556053, 3.159488], [2.919093, 9.168136, 4.309012], [1.471336, 7.954012, 14.535569], [2.92695, 5.734201, 13.159774], [2.927369, 8.351458, 12.022887], [1.467824, 6.143589, 10.686783], [4.383925, 8.749905, 9.525243], [2.92438, 6.542037, 8.18914], [2.924799, 9.159294, 7.052253], [4.380413, 6.939483, 5.676458], [4.390816, 0.889188, 15.903014], [4.388776, 3.501271, 17.052538], [2.928428, 1.27836, 18.371809], [2.926217, 3.880504, 19.562474], [5.841853, 1.340649, 0.649553], [5.839642, 3.942793, 1.840217], [4.379294, 1.719882, 3.159488], [4.377253, 4.331966, 4.309012], [2.929496, 3.117841, 14.535569], [4.38511, 0.89803, 13.159774], [4.385529, 3.515287, 12.022887], [2.925984, 1.307419, 10.686783], [5.842086, 3.913735, 9.525243], [4.382541, 1.705866, 8.18914], [4.382959, 4.323123, 7.052253], [5.838574, 2.103312, 5.676458], [5.848977, 5.725358, 15.903014], [5.846936, 8.337442, 17.052538], [4.386588, 6.114531, 18.371809], [4.384377, 8.716675, 19.562474], [7.300013, 6.17682, 0.649553], [7.297802, 8.778964, 1.840217], [5.837454, 6.556053, 3.159488], [5.835413, 9.168136, 4.309012], [4.387656, 7.954012, 14.535569], [5.84327, 5.734201, 13.159774], [5.843689, 8.351458, 12.022887], [4.384144, 6.143589, 10.686783], [7.300246, 8.749905, 9.525243], [5.840701, 6.542037, 8.18914], [5.84112, 9.159294, 7.052253], [7.296734, 6.939483, 5.676458], [7.307137, 0.889188, 15.903014], [7.305096, 3.501271, 17.052538], [5.844748, 1.27836, 18.371809], [5.842537, 3.880504, 19.562474], [0.009212, 1.340649, 0.649553], [0.007001, 3.942793, 1.840217], [7.295614, 1.719882, 3.159488], [7.293574, 4.331966, 4.309012], [5.845817, 3.117841, 14.535569], [7.301431, 0.89803, 13.159774], [7.30185, 3.515287, 12.022887], [5.842305, 1.307419, 10.686783], [0.009445, 3.913735, 9.525243], [7.298861, 1.705866, 8.18914], [7.29928, 4.323123, 7.052253], [0.005933, 2.103312, 5.676458], [0.016336, 5.725358, 15.903014], [0.014295, 8.337442, 17.052538], [7.302908, 6.114531, 18.371809], [7.300698, 8.716675, 19.562474], [1.467372, 6.17682, 0.649553], [1.465161, 8.778964, 1.840217], [0.004813, 6.556053, 3.159488], [0.002772, 9.168136, 4.309012], [7.303977, 7.954012, 14.535569], [0.010629, 5.734201, 13.159774], [0.011048, 8.351458, 12.022887], [7.300465, 6.143589, 10.686783], [1.467605, 8.749905, 9.525243], [0.00806, 6.542037, 8.18914], [0.008479, 9.159294, 7.052253], [1.464093, 6.939483, 5.676458]]}, "relaxed_by_dft_angstrom": {"symbols": ["Au", "Au", "Au", "Au", "Au", "Au", "Au", "Au", "Au", "Au", "Au", "Au", "Au", "Au", "Au", "Au", "Au", "Au", "Au", "Au", "Au", "Au", "Au", "Au", "Au", "Au", "Au", "Au", "Au", "Au", "Au", "Au", "Au", "Au", "Au", "Au", "Au", "Au", "Au", "Au", "Au", "Au", "Au", "Au", "Au", "Au", "Au", "Au", "Au", "Au", "Au", "Au", "Au", "Au", "Au", "Au", "Au", "Au", "Au", "Au", "Au", "Au", "Au", "Au", "Au", "Au", "Au", "Au", "Au", "Au", "Au", "Au", "Au", "Au", "Au", "Au", "Au", "Au", "Au", "Au", "Au", "Au", "Au", "Au", "Au", "Au", "Au", "Au", "Au", "Au", "Au", "Au", "Au", "Au", "Au", "Au"], "cell": [[8.748961, 0.0, 0.0], [0.0, 9.672341, 0.0], [-1.45816, 0.322411, 20.203903]], "positions": [[1.462733, 0.82337, 15.901835], [1.465332, 3.448402, 17.048125], [0.008065, 1.247848, 18.374719], [0.009498, 3.867455, 19.557189], [2.92593, 1.353698, 0.654838], [2.927363, 3.973306, 1.837307], [1.470097, 1.772751, 3.163901], [1.472696, 4.397784, 4.310191], [0.010022, 3.039723, 14.536268], [1.473554, 0.843399, 13.15572], [1.470501, 3.47619, 12.028495], [0.010741, 1.298794, 10.679949], [2.924688, 3.92236, 9.532078], [1.464928, 1.744964, 8.183531], [1.461875, 4.377754, 7.056307], [2.925407, 2.181431, 5.675758], [2.920893, 5.65954, 15.901835], [2.923492, 8.284573, 17.048125], [1.466226, 6.084018, 18.374719], [1.467659, 8.703626, 19.557189], [4.384091, 6.189869, 0.654838], [4.385524, 8.809476, 1.837307], [2.928257, 6.608922, 3.163901], [2.930856, 9.233954, 4.310191], [1.468182, 7.875893, 14.536268], [2.931714, 5.67957, 13.15572], [2.928662, 8.31236, 12.028495], [1.468901, 6.134964, 10.679949], [4.382848, 8.75853, 9.532078], [2.923088, 6.581134, 8.183531], [2.920035, 9.213925, 7.056307], [4.383567, 7.017601, 5.675758], [4.379053, 0.82337, 15.901835], [4.381652, 3.448402, 17.048125], [2.924386, 1.247848, 18.374719], [2.925819, 3.867455, 19.557189], [5.842251, 1.353698, 0.654838], [5.843684, 3.973306, 1.837307], [4.386417, 1.772751, 3.163901], [4.389017, 4.397784, 4.310191], [2.926343, 3.039723, 14.536268], [4.389874, 0.843399, 13.15572], [4.386822, 3.47619, 12.028495], [2.927061, 1.298794, 10.679949], [5.841008, 3.92236, 9.532078], [4.381248, 1.744964, 8.183531], [4.378195, 4.377754, 7.056307], [5.841727, 2.181431, 5.675758], [5.837213, 5.65954, 15.901835], [5.839812, 8.284573, 17.048125], [4.382546, 6.084018, 18.374719], [4.383979, 8.703626, 19.557189], [7.300411, 6.189869, 0.654838], [7.301844, 8.809476, 1.837307], [5.844578, 6.608922, 3.163901], [5.847177, 9.233954, 4.310191], [4.384503, 7.875893, 14.536268], [5.848035, 5.67957, 13.15572], [5.844982, 8.31236, 12.028495], [4.385221, 6.134964, 10.679949], [7.299168, 8.75853, 9.532078], [5.839408, 6.581134, 8.183531], [5.836355, 9.213925, 7.056307], [7.299887, 7.017601, 5.675758], [7.295373, 0.82337, 15.901835], [7.297973, 3.448402, 17.048125], [5.840706, 1.247848, 18.374719], [5.842139, 3.867455, 19.557189], [0.00961, 1.353698, 0.654838], [0.011043, 3.973306, 1.837307], [7.302738, 1.772751, 3.163901], [7.305337, 4.397784, 4.310191], [5.842663, 3.039723, 14.536268], [7.306195, 0.843399, 13.15572], [7.303142, 3.47619, 12.028495], [5.843382, 1.298794, 10.679949], [0.008368, 3.92236, 9.532078], [7.297568, 1.744964, 8.183531], [7.294516, 4.377754, 7.056307], [0.009086, 2.181431, 5.675758], [0.004572, 5.65954, 15.901835], [0.007172, 8.284573, 17.048125], [7.298866, 6.084018, 18.374719], [7.300299, 8.703626, 19.557189], [1.46777, 6.189869, 0.654838], [1.469203, 8.809476, 1.837307], [0.011937, 6.608922, 3.163901], [0.014536, 9.233954, 4.310191], [7.300823, 7.875893, 14.536268], [0.015394, 5.67957, 13.15572], [0.012341, 8.31236, 12.028495], [7.301542, 6.134964, 10.679949], [1.466528, 8.75853, 9.532078], [0.006767, 6.581134, 8.183531], [0.003715, 9.213925, 7.056307], [1.467247, 7.017601, 5.675758]]}}, {"cell": "Σ11(113) tilt boundary with one Br", "site": "in place of one Au, 0.5 Å from site 1, with like sites only 2.75 Å apart, 11 neighbours at 2.62–3.27 Å and the next at 3.75", "energy_from_the_grain_eV": -0.41, "k_mesh": [4, 4, 2], "energy_eV": -1253323.2812587053, "stress_GPa": [[0.6433, -0.0029, -0.0075], [-0.0029, -0.0256, 0.0334], [-0.0075, 0.0334, -0.476]], "total_site_moment_bohr_magnetons": 0.0, "start_made_by": "relaxation in the learned potential PET-OMat", "start_angstrom": {"symbols": ["Au", "Au", "Au", "Au", "Au", "Au", "Au", "Au", "Au", "Au", "Au", "Au", "Au", "Au", "Au", "Au", "Au", "Au", "Au", "Au", "Au", "Au", "Au", "Au", "Au", "Au", "Au", "Au", "Au", "Au", "Au", "Au", "Au", "Au", "Au", "Au", "Au", "Au", "Au", "Au", "Au", "Au", "Au", "Au", "Au", "Au", "Au", "Au", "Au", "Au", "Au", "Au", "Au", "Au", "Au", "Au", "Au", "Au", "Au", "Au", "Au", "Au", "Au", "Au", "Au", "Au", "Au", "Au", "Au", "Au", "Au", "Br", "Au", "Au", "Au", "Au", "Au", "Au", "Au", "Au", "Au", "Au", "Au", "Au", "Au", "Au", "Au", "Au", "Au", "Au", "Au", "Au", "Au", "Au", "Au", "Au"], "cell": [[8.748961, 0.0, 0.0], [0.0, 9.672341, 0.0], [-1.45816, 0.322411, 20.203903]], "positions": [[1.458435, 0.781944, 15.910939], [1.463915, 3.418369, 17.019362], [0.004251, 1.245553, 18.373351], [0.016688, 3.882546, 19.52532], [2.928113, 1.422578, 0.636818], [2.9314, 4.04309, 1.800368], [1.458026, 1.895103, 3.167312], [1.524438, 4.511078, 4.272239], [0.001437, 2.986011, 14.548704], [1.475828, 0.784751, 13.170682], [1.47474, 3.425274, 12.059486], [0.012994, 1.210752, 10.718548], [2.926686, 3.897677, 9.543396], [1.471734, 1.736021, 8.226873], [1.458544, 4.359987, 7.042886], [2.928908, 2.254887, 5.674153], [2.91474, 5.627068, 15.899969], [2.923324, 8.259053, 17.044917], [1.464074, 6.080807, 18.356568], [1.469138, 8.723695, 19.536315], [4.381323, 6.230972, 0.617686], [4.372118, 8.92033, 1.797385], [2.933831, 6.741902, 3.125205], [2.938193, 9.348755, 4.300883], [1.464797, 7.831236, 14.537102], [2.932782, 5.640842, 13.157563], [2.928282, 8.265086, 12.028579], [1.476543, 6.101606, 10.670277], [4.371306, 8.710856, 9.538641], [2.924036, 6.560685, 8.154294], [2.919675, 9.239025, 7.053854], [4.380565, 7.06617, 5.651921], [4.375428, 0.789234, 15.911821], [4.380555, 3.427069, 17.052865], [2.927638, 1.246315, 18.372258], [2.921854, 3.883596, 19.524257], [5.850806, 1.415498, 0.658549], [5.850024, 4.048641, 1.842464], [4.409108, 1.895124, 3.166076], [4.35163, 4.510167, 4.273111], [2.928568, 2.999501, 14.536369], [4.387197, 0.782923, 13.171215], [4.385538, 3.423604, 12.060737], [2.92791, 1.266519, 10.702614], [5.80101, 3.855804, 9.613477], [4.376978, 1.736017, 8.227284], [4.380124, 4.360509, 7.044082], [5.814827, 2.124409, 5.736319], [5.830662, 5.622824, 15.89313], [5.836655, 8.258593, 17.044699], [4.387647, 6.084705, 18.363965], [4.388356, 8.726342, 19.544742], [7.302863, 6.216585, 0.650868], [7.306159, 8.877084, 1.805536], [5.805932, 6.757308, 3.086568], [5.830966, 9.352571, 4.274281], [4.381147, 7.829686, 14.537936], [5.850645, 5.624106, 13.148599], [5.845553, 8.241808, 12.031385], [4.38165, 6.10097, 10.671295], [7.300104, 8.647734, 9.531316], [5.85079, 6.525921, 8.135199], [5.770847, 9.200231, 7.081714], [7.302205, 7.347189, 5.654325], [7.288327, 0.785941, 15.918157], [7.292505, 3.429041, 17.058101], [5.839211, 1.252744, 18.382853], [5.842718, 3.889806, 19.56638], [0.005457, 1.415104, 0.658458], [0.011415, 4.048281, 1.843024], [7.308243, 1.896659, 3.183134], [7.31144, 4.709698, 4.695695], [5.841923, 2.989156, 14.559767], [7.305226, 0.767191, 13.180834], [7.302798, 3.397392, 12.063448], [5.842808, 1.209379, 10.718123], [0.051891, 3.85726, 9.611823], [7.30004, 1.59005, 8.262709], [7.294061, 4.193362, 7.292877], [0.041848, 2.123556, 5.735055], [0.000598, 5.622986, 15.891364], [0.003299, 8.255888, 17.044202], [7.293447, 6.084876, 18.361866], [7.299118, 8.725209, 19.544165], [1.474684, 6.229661, 0.617462], [1.491554, 8.920421, 1.797187], [0.060794, 6.757011, 3.085337], [0.044973, 9.351179, 4.273897], [7.297676, 7.819246, 14.540089], [0.01434, 5.623952, 13.146428], [0.011032, 8.24214, 12.030733], [7.302377, 6.054438, 10.664831], [1.478965, 8.712014, 9.538967], [-0.001902, 6.52507, 8.135647], [0.069379, 9.199279, 7.081141], [1.473808, 7.065324, 5.651639]]}, "relaxed_by_dft_angstrom": {"symbols": ["Au", "Au", "Au", "Au", "Au", "Au", "Au", "Au", "Au", "Au", "Au", "Au", "Au", "Au", "Au", "Au", "Au", "Au", "Au", "Au", "Au", "Au", "Au", "Au", "Au", "Au", "Au", "Au", "Au", "Au", "Au", "Au", "Au", "Au", "Au", "Au", "Au", "Au", "Au", "Au", "Au", "Au", "Au", "Au", "Au", "Au", "Au", "Au", "Au", "Au", "Au", "Au", "Au", "Au", "Au", "Au", "Au", "Au", "Au", "Au", "Au", "Au", "Au", "Au", "Au", "Au", "Au", "Au", "Au", "Au", "Au", "Br", "Au", "Au", "Au", "Au", "Au", "Au", "Au", "Au", "Au", "Au", "Au", "Au", "Au", "Au", "Au", "Au", "Au", "Au", "Au", "Au", "Au", "Au", "Au", "Au"], "cell": [[8.748961, 0.0, 0.0], [0.0, 9.672341, 0.0], [-1.45816, 0.322411, 20.203903]], "positions": [[1.46332, 0.791355, 15.924077], [1.46751, 3.430107, 17.029543], [0.005924, 1.259223, 18.383129], [0.017722, 3.894981, 19.532402], [2.929841, 1.427684, 0.651101], [2.930275, 4.040035, 1.809717], [1.453873, 1.880498, 3.16903], [1.518062, 4.493069, 4.274821], [0.002803, 2.989013, 14.549902], [1.473666, 0.778212, 13.18226], [1.466916, 3.415689, 12.055747], [0.012425, 1.226984, 10.719718], [2.926265, 3.893246, 9.546589], [1.472107, 1.742409, 8.227223], [1.468727, 4.357545, 7.042225], [2.926983, 2.228383, 5.680523], [2.921668, 5.62878, 15.892386], [2.926272, 8.265856, 17.035692], [1.467143, 6.091787, 18.352592], [1.467167, 8.728091, 19.531315], [4.382131, 6.230708, 0.61432], [4.370733, 8.90913, 1.794118], [2.929662, 6.724532, 3.127531], [2.93219, 9.329105, 4.299512], [1.467164, 7.822919, 14.53502], [2.929858, 5.624903, 13.14846], [2.927125, 8.261048, 12.033118], [1.473321, 6.100727, 10.67163], [4.377528, 8.717821, 9.542333], [2.926706, 6.561577, 8.161293], [2.925581, 9.229922, 7.059627], [4.379414, 7.046795, 5.656078], [4.381591, 0.799218, 15.921098], [4.38159, 3.437104, 17.055401], [2.926245, 1.25926, 18.380821], [2.921921, 3.895664, 19.534141], [5.849308, 1.421794, 0.657901], [5.851192, 4.042077, 1.849967], [4.406041, 1.880453, 3.169618], [4.339399, 4.491448, 4.2808], [2.928484, 2.995849, 14.536831], [4.384468, 0.779697, 13.177938], [4.387025, 3.417157, 12.051117], [2.925984, 1.255991, 10.707345], [5.812074, 3.86835, 9.598145], [4.37829, 1.741292, 8.22561], [4.386862, 4.358915, 7.044553], [5.807794, 2.093113, 5.723082], [5.837235, 5.624486, 15.890099], [5.839582, 8.26564, 17.041441], [4.387146, 6.095391, 18.35625], [4.387952, 8.732045, 19.539512], [7.301573, 6.215824, 0.645662], [7.302232, 8.870607, 1.802765], [5.799306, 6.73668, 3.073668], [5.819125, 9.317929, 4.271014], [4.385515, 7.827668, 14.534344], [5.848459, 5.624701, 13.14425], [5.843347, 8.251468, 12.030117], [4.379781, 6.101653, 10.670709], [7.301183, 8.688835, 9.534789], [5.851991, 6.542461, 8.149836], [5.774089, 9.203111, 7.080496], [7.300834, 7.330517, 5.672203], [7.29366, 0.796912, 15.922974], [7.295788, 3.438723, 17.060387], [5.841391, 1.266376, 18.385163], [5.840858, 3.902689, 19.564724], [0.006458, 1.422348, 0.658049], [0.009659, 4.042248, 1.843285], [7.304988, 1.862481, 3.178435], [7.306871, 4.704202, 4.701795], [5.842061, 2.989726, 14.553317], [7.301967, 0.772485, 13.181234], [7.30151, 3.407072, 12.054651], [5.841662, 1.228614, 10.717486], [0.041377, 3.868725, 9.599795], [7.300708, 1.616683, 8.2446], [7.301566, 4.216268, 7.280171], [0.047817, 2.091378, 5.723189], [0.005594, 5.625792, 15.890357], [0.003659, 8.263202, 17.039261], [7.293843, 6.09532, 18.35744], [7.296744, 8.731119, 19.543184], [1.475627, 6.229905, 0.613842], [1.488062, 8.911346, 1.794762], [0.060305, 6.73745, 3.071729], [0.043583, 9.316007, 4.271642], [7.29752, 7.826322, 14.537319], [0.008736, 5.624585, 13.144805], [0.011597, 8.251237, 12.032633], [7.302287, 6.085595, 10.668477], [1.476625, 8.716473, 9.541584], [0.001995, 6.542128, 8.146506], [0.076346, 9.202726, 7.083576], [1.477732, 7.050944, 5.655118]]}}, {"cell": "Σ11(113) tilt boundary with one Br", "site": "in place of one Au, 0.4 Å from site 3, with like sites only 2.92 Å apart, 12 neighbours at 2.77–3.32 Å and the next at 3.86", "energy_from_the_grain_eV": -0.323, "k_mesh": [4, 4, 2], "energy_eV": -1253323.181554114, "stress_GPa": [[0.7206, -0.0004, -0.0155], [-0.0004, 0.3143, -0.0951], [-0.0155, -0.0951, -0.718]], "total_site_moment_bohr_magnetons": 0.0, "start_made_by": "relaxation in the learned potential PET-OMat", "start_angstrom": {"symbols": ["Au", "Au", "Au", "Au", "Au", "Au", "Au", "Au", "Au", "Au", "Au", "Au", "Au", "Au", "Au", "Au", "Au", "Au", "Au", "Au", "Au", "Au", "Au", "Au", "Au", "Au", "Au", "Au", "Au", "Au", "Au", "Br", "Au", "Au", "Au", "Au", "Au", "Au", "Au", "Au", "Au", "Au", "Au", "Au", "Au", "Au", "Au", "Au", "Au", "Au", "Au", "Au", "Au", "Au", "Au", "Au", "Au", "Au", "Au", "Au", "Au", "Au", "Au", "Au", "Au", "Au", "Au", "Au", "Au", "Au", "Au", "Au", "Au", "Au", "Au", "Au", "Au", "Au", "Au", "Au", "Au", "Au", "Au", "Au", "Au", "Au", "Au", "Au", "Au", "Au", "Au", "Au", "Au", "Au", "Au", "Au"], "cell": [[8.748961, 0.0, 0.0], [0.0, 9.672341, 0.0], [-1.45816, 0.322411, 20.203903]], "positions": [[1.459575, 0.807133, 15.90445], [1.462764, 3.429599, 17.047665], [0.007326, 1.247099, 18.373698], [0.009761, 3.868758, 19.546762], [2.925359, 1.35276, 0.644614], [2.915443, 3.974005, 1.81598], [1.462084, 1.838924, 3.157592], [1.482961, 4.468073, 4.313626], [0.007181, 3.029295, 14.543727], [1.472007, 0.836797, 13.162035], [1.472945, 3.471427, 12.048755], [0.012815, 1.321046, 10.687059], [2.91468, 3.917118, 9.564457], [1.455824, 1.804583, 8.202043], [1.474499, 4.441927, 7.061129], [2.901215, 2.163976, 5.68474], [2.914591, 5.640148, 15.909788], [2.92156, 8.270131, 17.049466], [1.467819, 6.076603, 18.368107], [1.470864, 8.707042, 19.552109], [4.384669, 6.181324, 0.624787], [4.387764, 8.797694, 1.846512], [2.893425, 6.628817, 3.066036], [2.907645, 9.25561, 4.307941], [1.466677, 7.867556, 14.548288], [2.937297, 5.667239, 13.174079], [2.931902, 8.304434, 12.04349], [1.4582, 6.145359, 10.730441], [4.384552, 8.7423, 9.532006], [2.894562, 6.594471, 8.284085], [2.894382, 9.230387, 7.070044], [4.385451, 6.675025, 5.665662], [4.376673, 0.805101, 15.906592], [4.378133, 3.431337, 17.048791], [2.924593, 1.237906, 18.371428], [2.926624, 3.857149, 19.550719], [5.843858, 1.353892, 0.644746], [5.858253, 3.974377, 1.81716], [4.389683, 1.709164, 3.143073], [4.390626, 4.244606, 4.251149], [2.925701, 3.020542, 14.546217], [4.38953, 0.827006, 13.166071], [4.389456, 3.460531, 12.045912], [2.92824, 1.290128, 10.698557], [5.858428, 3.918384, 9.56488], [4.383873, 1.68183, 8.214443], [4.380769, 4.235852, 7.132439], [5.868937, 2.164251, 5.68376], [5.831641, 5.645074, 15.91069], [5.837875, 8.277405, 17.048018], [4.379719, 6.07653, 18.367256], [4.383176, 8.707538, 19.5507], [7.31644, 6.209839, 0.608586], [7.314336, 8.84849, 1.828298], [5.885491, 6.630464, 3.064486], [5.877954, 9.254383, 4.308405], [4.382004, 7.858619, 14.546223], [5.849225, 5.666748, 13.174963], [5.843948, 8.304726, 12.042535], [4.389671, 6.119611, 10.716546], [7.311855, 8.784771, 9.551927], [5.87565, 6.595299, 8.284301], [5.862364, 9.230542, 7.070382], [7.336698, 7.126598, 5.682414], [7.29347, 0.811865, 15.904887], [7.295363, 3.435274, 17.050174], [5.841318, 1.247395, 18.373305], [5.843599, 3.868858, 19.547456], [0.009948, 1.383553, 0.657063], [0.012917, 4.022719, 1.826455], [7.316481, 1.839457, 3.157247], [7.297322, 4.469425, 4.313384], [5.840366, 3.022789, 14.547121], [7.306448, 0.836951, 13.161996], [7.30664, 3.471681, 12.048602], [5.846245, 1.291193, 10.69827], [0.011895, 3.961771, 9.551245], [7.310176, 1.805572, 8.201352], [7.286158, 4.444044, 7.060814], [0.010011, 2.289966, 5.680618], [3.8e-05, 5.646678, 15.91562], [0.005231, 8.278716, 17.050263], [7.297629, 6.087381, 18.358845], [7.301452, 8.727341, 19.548208], [1.452286, 6.209707, 0.609831], [1.45999, 8.847572, 1.828716], [0.014336, 6.659022, 3.160174], [0.018867, 9.321708, 4.310359], [7.298453, 7.868949, 14.546643], [0.019436, 5.676543, 13.185118], [0.013328, 8.320349, 12.047613], [7.321153, 6.145187, 10.731213], [1.45769, 8.784714, 9.551588], [0.010794, 6.62234, 8.197038], [0.00428, 9.296707, 7.070485], [1.433728, 7.124822, 5.681493]]}, "relaxed_by_dft_angstrom": {"symbols": ["Au", "Au", "Au", "Au", "Au", "Au", "Au", "Au", "Au", "Au", "Au", "Au", "Au", "Au", "Au", "Au", "Au", "Au", "Au", "Au", "Au", "Au", "Au", "Au", "Au", "Au", "Au", "Au", "Au", "Au", "Au", "Br", "Au", "Au", "Au", "Au", "Au", "Au", "Au", "Au", "Au", "Au", "Au", "Au", "Au", "Au", "Au", "Au", "Au", "Au", "Au", "Au", "Au", "Au", "Au", "Au", "Au", "Au", "Au", "Au", "Au", "Au", "Au", "Au", "Au", "Au", "Au", "Au", "Au", "Au", "Au", "Au", "Au", "Au", "Au", "Au", "Au", "Au", "Au", "Au", "Au", "Au", "Au", "Au", "Au", "Au", "Au", "Au", "Au", "Au", "Au", "Au", "Au", "Au", "Au", "Au"], "cell": [[8.748961, 0.0, 0.0], [0.0, 9.672341, 0.0], [-1.45816, 0.322411, 20.203903]], "positions": [[1.466119, 0.810493, 15.909076], [1.466734, 3.435074, 17.047129], [0.006263, 1.244045, 18.370176], [0.008553, 3.869313, 19.54619], [2.925388, 1.360709, 0.636996], [2.915173, 3.987088, 1.816837], [1.461863, 1.840429, 3.153154], [1.479448, 4.462443, 4.312919], [0.009093, 3.030058, 14.544104], [1.470246, 0.834196, 13.167159], [1.470353, 3.470508, 12.049827], [0.011707, 1.314548, 10.695266], [2.91327, 3.927438, 9.567921], [1.457335, 1.801215, 8.205369], [1.475885, 4.43363, 7.061116], [2.900778, 2.160014, 5.687738], [2.921403, 5.646251, 15.908181], [2.922766, 8.272003, 17.053889], [1.466644, 6.078628, 18.364516], [1.471629, 8.711495, 19.555363], [4.383572, 6.190135, 0.622577], [4.386447, 8.808975, 1.853454], [2.888881, 6.643076, 3.060737], [2.908639, 9.262725, 4.309784], [1.469668, 7.870072, 14.546249], [2.93314, 5.672311, 13.171646], [2.932355, 8.312055, 12.040349], [1.453063, 6.142376, 10.73076], [4.385047, 8.754389, 9.52453], [2.89187, 6.599449, 8.293337], [2.903654, 9.234868, 7.068809], [4.386851, 6.61428, 5.661101], [4.378549, 0.803262, 15.907855], [4.378804, 3.432913, 17.048782], [2.925024, 1.244502, 18.370645], [2.924758, 3.868376, 19.550149], [5.84356, 1.359204, 0.639117], [5.857276, 3.987389, 1.813771], [4.385951, 1.719703, 3.126877], [4.389646, 4.229852, 4.244053], [2.927933, 3.029794, 14.543565], [4.386893, 0.835689, 13.16786], [4.388584, 3.469268, 12.04579], [2.926318, 1.296496, 10.704237], [5.85718, 3.926271, 9.565122], [4.38572, 1.690896, 8.227526], [4.382969, 4.230676, 7.142965], [5.871223, 2.159437, 5.685259], [5.837282, 5.642741, 15.908863], [5.840274, 8.273303, 17.049144], [4.380606, 6.079872, 18.364788], [4.379537, 8.709257, 19.556214], [7.317266, 6.205043, 0.611753], [7.313216, 8.85174, 1.829453], [5.88776, 6.642972, 3.056197], [5.870085, 9.263885, 4.309254], [4.385488, 7.86493, 14.545643], [5.84563, 5.671139, 13.175206], [5.841722, 8.312709, 12.041288], [4.38746, 6.13064, 10.722062], [7.310432, 8.785547, 9.547678], [5.875484, 6.599144, 8.288855], [5.861615, 9.233497, 7.068248], [7.345502, 7.115377, 5.676541], [7.296738, 0.809088, 15.908609], [7.297855, 3.43622, 17.051941], [5.839997, 1.241192, 18.372149], [5.839729, 3.868907, 19.544609], [0.009059, 1.380619, 0.648219], [0.011909, 4.014993, 1.827947], [7.313163, 1.841439, 3.154287], [7.297714, 4.465116, 4.311492], [5.841115, 3.023227, 14.548783], [7.306975, 0.833354, 13.169037], [7.303041, 3.470673, 12.049434], [5.846138, 1.296545, 10.705965], [0.010995, 3.954323, 9.548141], [7.311078, 1.80125, 8.206502], [7.290777, 4.431444, 7.059496], [0.011495, 2.255422, 5.679467], [0.005478, 5.647831, 15.912257], [0.009243, 8.277406, 17.051251], [7.298715, 6.084139, 18.359455], [7.29996, 8.719068, 19.553658], [1.454982, 6.205981, 0.613854], [1.460868, 8.852581, 1.829559], [0.014495, 6.650629, 3.161707], [0.016467, 9.312114, 4.305824], [7.301146, 7.867537, 14.545421], [0.013633, 5.671728, 13.183771], [0.011559, 8.314799, 12.042534], [7.315741, 6.142147, 10.728636], [1.458477, 8.78528, 9.548391], [0.008761, 6.610818, 8.194089], [0.007022, 9.285052, 7.070874], [1.428362, 7.114864, 5.687658]]}}, {"cell": "Σ11(113) tilt boundary with one Br", "site": "in place of one Au, 0.5 Å from site 2, with like sites only 2.92 Å apart, 12 neighbours at 2.81–3.34 Å and the next at 4.04", "energy_from_the_grain_eV": -0.104, "k_mesh": [4, 4, 2], "energy_eV": -1253322.9613510808, "stress_GPa": [[0.5163, -0.0021, -0.0064], [-0.0021, 0.0323, -0.1499], [-0.0064, -0.1499, -0.7449]], "total_site_moment_bohr_magnetons": 0.0, "start_made_by": "relaxation in the learned potential PET-OMat", "start_angstrom": {"symbols": ["Au", "Br", "Au", "Au", "Au", "Au", "Au", "Au", "Au", "Au", "Au", "Au", "Au", "Au", "Au", "Au", "Au", "Au", "Au", "Au", "Au", "Au", "Au", "Au", "Au", "Au", "Au", "Au", "Au", "Au", "Au", "Au", "Au", "Au", "Au", "Au", "Au", "Au", "Au", "Au", "Au", "Au", "Au", "Au", "Au", "Au", "Au", "Au", "Au", "Au", "Au", "Au", "Au", "Au", "Au", "Au", "Au", "Au", "Au", "Au", "Au", "Au", "Au", "Au", "Au", "Au", "Au", "Au", "Au", "Au", "Au", "Au", "Au", "Au", "Au", "Au", "Au", "Au", "Au", "Au", "Au", "Au", "Au", "Au", "Au", "Au", "Au", "Au", "Au", "Au", "Au", "Au", "Au", "Au", "Au", "Au"], "cell": [[8.748961, 0.0, 0.0], [0.0, 9.672341, 0.0], [-1.45816, 0.322411, 20.203903]], "positions": [[1.456675, 0.69256, 15.857366], [1.460333, 3.545784, 16.675081], [-0.005049, 1.293775, 18.389863], [0.012711, 3.932319, 19.578145], [2.927533, 1.454109, 0.651956], [2.932701, 4.053828, 1.846379], [1.47652, 1.836005, 3.168616], [1.484557, 4.448926, 4.316792], [-0.074442, 2.857482, 14.370673], [1.476657, 0.718186, 13.094304], [1.470142, 3.387808, 11.971611], [0.008751, 1.228293, 10.64654], [2.925837, 3.88904, 9.509615], [1.46527, 1.73795, 8.169582], [1.459851, 4.392632, 7.052704], [2.926429, 2.216895, 5.678247], [3.001855, 5.805972, 15.936945], [2.937376, 8.345346, 17.135046], [1.467366, 6.190149, 18.438987], [1.469202, 8.81615, 19.620522], [4.389024, 6.263059, 0.693806], [4.389734, 8.888098, 1.866915], [2.933035, 6.678774, 3.186997], [2.935856, 9.295237, 4.330394], [1.469542, 7.788393, 14.509646], [2.924681, 5.556803, 13.195287], [2.934883, 8.197321, 12.017431], [1.470426, 6.058662, 10.699823], [4.38436, 8.705234, 9.531668], [2.924389, 6.568622, 8.196172], [2.917212, 9.217491, 7.070864], [4.382691, 7.053086, 5.689261], [4.36964, 0.821998, 15.901771], [4.404226, 3.460584, 17.086384], [2.932928, 1.294586, 18.388893], [2.925855, 3.932705, 19.576967], [5.844645, 1.423234, 0.666383], [5.853341, 4.035438, 1.878992], [4.388358, 1.836522, 3.169764], [4.391671, 4.449294, 4.319585], [3.004087, 2.860221, 14.368772], [4.415438, 0.728194, 13.124194], [4.408871, 3.396033, 11.974382], [2.933338, 1.231063, 10.643796], [5.839526, 3.891624, 9.51733], [4.381511, 1.738265, 8.167352], [4.380358, 4.393351, 7.056892], [5.844016, 2.214053, 5.681849], [5.838459, 5.658304, 15.936789], [5.836856, 8.298813, 17.074139], [4.382897, 6.116307, 18.425001], [4.404884, 8.743645, 19.614802], [7.303089, 6.235432, 0.70881], [7.304874, 8.880019, 1.87175], [5.847542, 6.6712, 3.194502], [5.851939, 9.292236, 4.328774], [4.395444, 7.859604, 14.534741], [5.844839, 5.590607, 13.183536], [5.847218, 8.211796, 12.018288], [4.38637, 6.070575, 10.698411], [7.30138, 8.702965, 9.5333], [5.839677, 6.575233, 8.190888], [5.834973, 9.219082, 7.06813], [7.302794, 7.054227, 5.690388], [7.29035, 0.819842, 15.901245], [7.268644, 3.458117, 17.087779], [5.838307, 1.265919, 18.388378], [5.844021, 3.913284, 19.60123], [0.008887, 1.423095, 0.66605], [0.01026, 4.035551, 1.878667], [7.306941, 1.835011, 3.175559], [7.313401, 4.451809, 4.34446], [5.839004, 3.007615, 14.568449], [7.287363, 0.724844, 13.124065], [7.279153, 3.394202, 11.975967], [5.844332, 1.229905, 10.646687], [0.010785, 3.887105, 9.514204], [7.298794, 1.733219, 8.173497], [7.290776, 4.390081, 7.074048], [0.010084, 2.214085, 5.681549], [-0.073753, 5.808681, 15.938918], [-0.012184, 8.346459, 17.137527], [7.300371, 6.115953, 18.425399], [7.280558, 8.743559, 19.615295], [1.468513, 6.263031, 0.693763], [1.471123, 8.888382, 1.866902], [0.019614, 6.672678, 3.194384], [0.020559, 9.292442, 4.330434], [7.290233, 7.856057, 14.535095], [0.016349, 5.554565, 13.196385], [0.012209, 8.193965, 12.018856], [7.302244, 6.068495, 10.699113], [1.468694, 8.700724, 9.538502], [0.008187, 6.569803, 8.197363], [0.004967, 9.215868, 7.070733], [1.470377, 7.050048, 5.692733]]}, "relaxed_by_dft_angstrom": {"symbols": ["Au", "Br", "Au", "Au", "Au", "Au", "Au", "Au", "Au", "Au", "Au", "Au", "Au", "Au", "Au", "Au", "Au", "Au", "Au", "Au", "Au", "Au", "Au", "Au", "Au", "Au", "Au", "Au", "Au", "Au", "Au", "Au", "Au", "Au", "Au", "Au", "Au", "Au", "Au", "Au", "Au", "Au", "Au", "Au", "Au", "Au", "Au", "Au", "Au", "Au", "Au", "Au", "Au", "Au", "Au", "Au", "Au", "Au", "Au", "Au", "Au", "Au", "Au", "Au", "Au", "Au", "Au", "Au", "Au", "Au", "Au", "Au", "Au", "Au", "Au", "Au", "Au", "Au", "Au", "Au", "Au", "Au", "Au", "Au", "Au", "Au", "Au", "Au", "Au", "Au", "Au", "Au", "Au", "Au", "Au", "Au"], "cell": [[8.748961, 0.0, 0.0], [0.0, 9.672341, 0.0], [-1.45816, 0.322411, 20.203903]], "positions": [[1.463512, 0.691543, 15.87216], [1.459439, 3.555758, 16.594068], [0.001309, 1.278714, 18.399118], [0.018901, 3.907903, 19.582002], [2.928135, 1.42708, 0.656682], [2.931466, 4.038099, 1.846903], [1.476161, 1.832123, 3.171367], [1.477418, 4.451497, 4.309129], [-0.093703, 2.88215, 14.34531], [1.472334, 0.745545, 13.116865], [1.469005, 3.414036, 11.970461], [0.012388, 1.240479, 10.659406], [2.924507, 3.887304, 9.50084], [1.465641, 1.729309, 8.175916], [1.466309, 4.378411, 7.046596], [2.926988, 2.21058, 5.682134], [3.023319, 5.830631, 15.939879], [2.943447, 8.343546, 17.139586], [1.468839, 6.16841, 18.441142], [1.469933, 8.788599, 19.624706], [4.389938, 6.247227, 0.692532], [4.388748, 8.878235, 1.873426], [2.929907, 6.677112, 3.185475], [2.929762, 9.292388, 4.338143], [1.467091, 7.807495, 14.510172], [2.927721, 5.575238, 13.197218], [2.928024, 8.214496, 12.020439], [1.467819, 6.065033, 10.698989], [4.380807, 8.709277, 9.534994], [2.9245, 6.557799, 8.195883], [2.920916, 9.207114, 7.079121], [4.381551, 7.046443, 5.692307], [4.372556, 0.839739, 15.908531], [4.413295, 3.458049, 17.102152], [2.932053, 1.279379, 18.398553], [2.917645, 3.907343, 19.577012], [5.845042, 1.405546, 0.667144], [5.848388, 4.029943, 1.873882], [4.384593, 1.830555, 3.174205], [4.385339, 4.451423, 4.313602], [3.035612, 2.89432, 14.347671], [4.411392, 0.743917, 13.129232], [4.410319, 3.418909, 11.962211], [2.925288, 1.241997, 10.656437], [5.841156, 3.888044, 9.504957], [4.383535, 1.72712, 8.171293], [4.386706, 4.379155, 7.050255], [5.845768, 2.208801, 5.68011], [5.842748, 5.658653, 15.932487], [5.839534, 8.295787, 17.068921], [4.381341, 6.097918, 18.424812], [4.404266, 8.726344, 19.613631], [7.300851, 6.228029, 0.701589], [7.304894, 8.876078, 1.877073], [5.845155, 6.675761, 3.194594], [5.848297, 9.29689, 4.337314], [4.398557, 7.886574, 14.529629], [5.844138, 5.611868, 13.178223], [5.841459, 8.225722, 12.007165], [4.384189, 6.073612, 10.688755], [7.301996, 8.708102, 9.535453], [5.842352, 6.562746, 8.186656], [5.840307, 9.205714, 7.076337], [7.30485, 7.050427, 5.689663], [7.301178, 0.839425, 15.908369], [7.268597, 3.457983, 17.111844], [5.840519, 1.246779, 18.389761], [5.841179, 3.899367, 19.607199], [0.009825, 1.406534, 0.66658], [0.007575, 4.030327, 1.8732], [7.303847, 1.835693, 3.171005], [7.307327, 4.458521, 4.334684], [5.845048, 3.035591, 14.57766], [7.275471, 0.739545, 13.127548], [7.277903, 3.41767, 11.962262], [5.841296, 1.240714, 10.653834], [0.012608, 3.888459, 9.50352], [7.302299, 1.722662, 8.176983], [7.295261, 4.374892, 7.06368], [0.010225, 2.211463, 5.681074], [-0.088215, 5.83729, 15.942536], [-0.013465, 8.346511, 17.145334], [7.303409, 6.096758, 18.427673], [7.279732, 8.724993, 19.615185], [1.4678, 6.245805, 0.693286], [1.470261, 8.879094, 1.870683], [0.015865, 6.677846, 3.191054], [0.018283, 9.298998, 4.338263], [7.285266, 7.88689, 14.530155], [0.011534, 5.572635, 13.201582], [0.009436, 8.213306, 12.021154], [7.300501, 6.073219, 10.691879], [1.467844, 8.70216, 9.544324], [0.00885, 6.557005, 8.195396], [0.012007, 9.203436, 7.080489], [1.471299, 7.039984, 5.695314]]}}, {"cell": "clean Σ5(100) twist boundary", "k_mesh": [4, 4, 2], "energy_eV": -1316346.947718376, "stress_GPa": [[1.8846, -0.038, -0.0541], [-0.038, 1.7833, 0.018], [-0.0541, 0.018, 0.1908]], "total_site_moment_bohr_magnetons": 0.0, "start_made_by": "relaxation in the learned potential PET-OMat", "start_angstrom": {"symbols": ["Au", "Au", "Au", "Au", "Au", "Au", "Au", "Au", "Au", "Au", "Au", "Au", "Au", "Au", "Au", "Au", "Au", "Au", "Au", "Au", "Au", "Au", "Au", "Au", "Au", "Au", "Au", "Au", "Au", "Au", "Au", "Au", "Au", "Au", "Au", "Au", "Au", "Au", "Au", "Au", "Au", "Au", "Au", "Au", "Au", "Au", "Au", "Au", "Au", "Au", "Au", "Au", "Au", "Au", "Au", "Au", "Au", "Au", "Au", "Au", "Au", "Au", "Au", "Au", "Au", "Au", "Au", "Au", "Au", "Au", "Au", "Au", "Au", "Au", "Au", "Au", "Au", "Au", "Au", "Au", "Au", "Au", "Au", "Au", "Au", "Au", "Au", "Au", "Au", "Au", "Au", "Au", "Au", "Au", "Au", "Au", "Au", "Au", "Au", "Au"], "cell": [[8.748961, -2.91632, 0.0], [2.91632, 8.748961, 0.0], [1.749792, -0.583264, 21.268301]], "positions": [[10.52832, 2.248546, 17.20622], [4.685574, 2.324675, 16.860195], [4.673985, 5.31329, 17.206249], [7.675675, 2.337467, 17.205697], [10.43812, -0.601266, 17.205359], [11.928068, 3.802462, 19.191777], [6.127068, 3.735578, 19.197805], [9.05504, 0.870618, 19.289798], [3.24663, 0.924336, 19.188972], [3.276237, 3.7679, 19.193999], [0.018773, 0.001207, 0.010574], [10.527249, -0.582976, 21.277035], [10.520151, 2.338549, 21.267928], [2.93247, 2.913242, 0.02152], [2.925372, 5.834768, 0.012413], [1.524553, 1.449329, 2.097671], [10.176384, 1.483891, 2.09545], [10.205991, 4.327455, 2.100476], [4.397581, 4.381173, 1.99965], [7.325553, 1.516214, 2.091643], [2.9243, 3.003246, 4.083229], [3.014501, 5.853057, 4.08409], [5.776946, 2.914324, 4.083752], [8.778636, -0.061499, 4.0832], [8.767047, 2.927117, 4.429254], [2.695462, 1.97962, 14.71824], [10.855504, 3.252784, 14.71735], [4.333188, 4.31359, 14.71738], [6.668658, 2.67314, 14.717902], [9.053063, 0.868845, 15.063404], [4.685056, 2.32728, 12.633801], [4.145741, 6.396571, 12.731822], [9.364015, -1.114792, 12.734627], [8.74641, 2.862464, 12.725794], [11.046468, 1.177823, 12.729601], [9.642631, -3.206745, 10.644724], [9.058894, 0.871101, 10.633778], [2.635133, 2.047729, 10.646564], [10.817488, 3.204062, 10.642885], [4.393726, 4.380691, 10.655671], [8.767564, 2.924512, 8.655648], [2.406153, 4.073968, 8.559848], [4.706211, 2.389328, 8.563655], [4.088606, 6.366584, 8.554822], [9.30688, -1.14478, 8.557627], [10.757159, 3.272172, 6.571209], [4.399557, 4.382946, 6.226045], [6.783963, 2.578652, 6.571547], [9.119432, 0.938202, 6.572069], [2.597117, 1.999008, 6.572098], [4.695679, -0.667775, 17.20622], [10.518215, 5.240995, 16.860195], [7.590305, -0.519351, 17.206249], [1.843034, -0.578853, 17.205697], [7.521799, 5.231375, 17.205359], [6.095427, 0.886142, 19.191777], [9.043388, -2.097063, 19.197805], [6.138719, 6.703259, 19.289798], [9.079271, 3.840657, 19.188972], [9.108878, 6.684221, 19.193999], [5.851414, 2.917528, 0.010574], [7.610928, 5.249665, 21.277035], [4.68751, -0.577771, 21.267928], [8.765111, 5.829563, 0.02152], [5.841692, 0.002127, 0.012413], [7.357194, 4.36565, 2.097671], [4.343743, -1.432429, 2.09545], [4.37335, 1.411135, 2.100476], [7.313901, -1.451468, 1.99965], [4.409232, 7.348855, 2.091643], [8.756941, 5.919566, 4.083229], [5.930821, 0.020416, 4.08409], [11.609587, 5.830644, 4.083752], [5.862316, 5.771142, 4.0832], [2.934406, 0.010796, 4.429254], [8.528103, 4.89594, 14.71824], [5.022863, 0.336463, 14.71735], [7.249509, -1.519051, 14.71738], [9.584978, -3.159501, 14.717902], [6.136743, 6.701486, 15.063404], [10.517697, 5.2436, 12.633801], [7.062061, 0.56393, 12.731822], [6.447695, 4.717849, 12.734627], [2.913769, -0.053857, 12.725794], [5.213827, -1.738497, 12.729601], [6.72631, 2.625896, 10.644724], [6.142574, 6.703742, 10.633778], [8.467774, 4.96405, 10.646564], [4.984847, 0.287742, 10.642885], [7.310047, -1.45195, 10.655671], [2.934923, 0.008191, 8.655648], [5.322473, -1.758673, 8.559848], [10.538852, 5.305648, 8.563655], [7.004926, 0.533943, 8.554822], [6.39056, 4.687861, 8.557627], [4.924518, 0.355851, 6.571209], [7.315878, -1.449695, 6.226045], [3.867642, 8.411293, 6.571547], [6.203112, 6.770843, 6.572069], [8.429758, 4.915328, 6.572098]]}, "relaxed_by_dft_angstrom": {"symbols": ["Au", "Au", "Au", "Au", "Au", "Au", "Au", "Au", "Au", "Au", "Au", "Au", "Au", "Au", "Au", "Au", "Au", "Au", "Au", "Au", "Au", "Au", "Au", "Au", "Au", "Au", "Au", "Au", "Au", "Au", "Au", "Au", "Au", "Au", "Au", "Au", "Au", "Au", "Au", "Au", "Au", "Au", "Au", "Au", "Au", "Au", "Au", "Au", "Au", "Au", "Au", "Au", "Au", "Au", "Au", "Au", "Au", "Au", "Au", "Au", "Au", "Au", "Au", "Au", "Au", "Au", "Au", "Au", "Au", "Au", "Au", "Au", "Au", "Au", "Au", "Au", "Au", "Au", "Au", "Au", "Au", "Au", "Au", "Au", "Au", "Au", "Au", "Au", "Au", "Au", "Au", "Au", "Au", "Au", "Au", "Au", "Au", "Au", "Au", "Au"], "cell": [[8.748961, -2.91632, 0.0], [2.91632, 8.748961, 0.0], [1.749792, -0.583264, 21.268301]], "positions": [[10.526207, 2.264002, 17.208182], [4.684093, 2.327112, 16.847706], [4.674184, 5.304876, 17.207951], [7.659124, 2.337966, 17.210229], [10.451172, -0.59909, 17.207412], [11.932421, 3.810074, 19.191038], [6.125629, 3.748337, 19.205041], [9.05925, 0.8701, 19.289341], [3.245659, 0.915497, 19.188831], [3.271506, 3.769402, 19.191925], [0.018774, 0.001207, 0.010574], [10.532606, -0.584734, 21.27878], [10.524332, 2.340078, 21.271041], [2.928289, 2.911713, 0.018408], [2.920015, 5.836526, 0.010669], [1.5202, 1.441717, 2.098411], [10.181115, 1.48239, 2.097524], [10.206961, 4.336295, 2.100617], [4.393371, 4.381691, 2.000107], [7.326992, 1.503454, 2.084407], [2.926414, 2.98779, 4.081267], [3.001449, 5.850881, 4.082037], [5.793497, 2.913825, 4.07922], [8.778437, -0.053084, 4.081498], [8.768527, 2.92468, 4.441743], [2.686326, 1.989192, 14.716188], [10.850295, 3.246172, 14.715649], [4.344153, 4.324686, 14.715418], [6.682198, 2.663608, 14.71337], [9.05571, 0.869907, 15.075893], [4.681378, 2.329391, 12.634258], [4.146825, 6.405272, 12.732562], [9.359488, -1.122446, 12.734768], [8.755216, 2.871808, 12.718558], [11.051153, 1.176186, 12.731675], [9.642631, -3.206745, 10.644724], [9.061322, 0.867369, 10.63689], [2.629792, 2.049537, 10.64482], [10.822828, 3.202255, 10.644629], [4.391299, 4.384423, 10.652558], [8.771243, 2.922401, 8.655191], [2.401467, 4.075605, 8.557774], [4.697404, 2.379983, 8.570891], [4.093133, 6.374237, 8.554681], [9.305796, -1.153481, 8.556887], [10.766295, 3.262599, 6.573261], [4.396911, 4.381885, 6.213555], [6.770423, 2.588183, 6.576078], [9.108468, 0.927105, 6.574031], [2.602325, 2.005619, 6.5738], [4.693566, -0.652319, 17.208182], [10.516734, 5.243432, 16.847706], [7.590505, -0.527765, 17.207951], [1.826484, -0.578354, 17.210229], [7.534852, 5.233551, 17.207412], [6.09978, 0.893754, 19.191038], [9.041949, -2.084303, 19.205041], [6.142929, 6.702741, 19.289341], [9.0783, 3.831817, 19.188831], [9.104147, 6.685722, 19.191925], [5.851414, 2.917528, 0.010574], [7.616285, 5.247906, 21.27878], [4.691691, -0.576242, 21.271041], [8.760929, 5.828033, 0.018408], [5.836336, 0.003885, 0.010669], [7.352841, 4.358038, 2.098411], [4.348474, -1.433931, 2.097524], [4.374321, 1.419974, 2.100617], [7.309692, -1.450949, 2.000107], [4.410671, 7.336095, 2.084407], [8.759055, 5.90411, 4.081267], [5.917769, 0.018241, 4.082037], [11.626137, 5.830146, 4.07922], [5.862116, 5.779556, 4.081498], [2.935887, 0.008359, 4.441743], [8.518966, 4.905513, 14.716188], [5.017655, 0.329852, 14.715649], [7.260473, -1.507954, 14.715418], [9.598518, -3.169032, 14.71337], [6.139389, 6.702547, 15.075893], [10.514018, 5.245711, 12.634258], [7.063145, 0.572632, 12.732562], [6.443167, 4.710195, 12.734768], [2.922576, -0.044512, 12.718558], [5.218513, -1.740134, 12.731675], [6.72631, 2.625896, 10.644724], [6.145001, 6.700009, 10.63689], [8.462433, 4.965857, 10.64482], [4.990188, 0.285934, 10.644629], [7.307619, -1.448218, 10.652558], [2.938603, 0.00608, 8.655191], [5.317788, -1.757035, 8.557774], [10.530045, 5.296304, 8.570891], [7.009453, 0.541597, 8.554681], [6.389475, 4.67916, 8.556887], [4.933654, 0.346279, 6.573261], [7.313232, -1.450756, 6.213555], [3.854103, 8.420824, 6.576078], [6.192147, 6.759746, 6.574031], [8.434966, 4.92194, 6.5738]]}}, {"cell": "Σ5(100) twist boundary with one Br", "site": "in place of one Au, 0.6 Å from site 1, with like sites only 2.70 Å apart, 12 neighbours at 2.59–3.63 Å and the next at 3.90", "energy_from_the_grain_eV": -0.76, "k_mesh": [4, 4, 2], "energy_eV": -1305975.470117346, "stress_GPa": [[0.8162, -0.0082, -0.2359], [-0.0082, 0.9857, 0.0484], [-0.2359, 0.0484, -0.4738]], "total_site_moment_bohr_magnetons": 0.0, "start_made_by": "relaxation in the learned potential PET-OMat", "start_angstrom": {"symbols": ["Au", "Au", "Au", "Au", "Au", "Au", "Au", "Au", "Au", "Au", "Au", "Au", "Au", "Au", "Au", "Au", "Au", "Au", "Au", "Au", "Au", "Au", "Au", "Au", "Au", "Au", "Au", "Au", "Au", "Au", "Au", "Au", "Au", "Au", "Au", "Au", "Au", "Au", "Au", "Au", "Au", "Au", "Au", "Au", "Au", "Au", "Au", "Br", "Au", "Au", "Au", "Au", "Au", "Au", "Au", "Au", "Au", "Au", "Au", "Au", "Au", "Au", "Au", "Au", "Au", "Au", "Au", "Au", "Au", "Au", "Au", "Au", "Au", "Au", "Au", "Au", "Au", "Au", "Au", "Au", "Au", "Au", "Au", "Au", "Au", "Au", "Au", "Au", "Au", "Au", "Au", "Au", "Au", "Au", "Au", "Au", "Au", "Au", "Au", "Au"], "cell": [[8.748961, -2.91632, 0.0], [2.91632, 8.748961, 0.0], [1.749792, -0.583264, 21.268301]], "positions": [[10.459413, 2.288121, 17.226789], [4.671423, 2.333215, 16.865814], [4.608758, 5.329985, 17.202071], [7.610191, 2.349288, 17.232219], [10.407688, -0.576248, 17.200761], [11.877797, 3.825377, 19.197343], [6.053837, 3.77113, 19.203623], [8.993013, 0.892465, 19.293918], [3.183281, 0.940547, 19.183018], [3.203819, 3.795515, 19.193542], [-0.046587, 0.044916, -0.005883], [10.435644, -0.55464, 21.260212], [10.429424, 2.373606, 21.286182], [2.823802, 2.944103, 0.012967], [2.844402, 5.881848, -0.004542], [1.389591, 1.516972, 2.115679], [10.05953, 1.528103, 2.054609], [10.183267, 4.42405, 2.071487], [4.254396, 4.454271, 1.976184], [7.146962, 1.544294, 2.08164], [2.577075, 3.139443, 4.191441], [3.055825, 5.970079, 4.082593], [5.380539, 2.95429, 3.994524], [8.521027, 0.067155, 4.067336], [9.017826, 3.023679, 4.308744], [2.730041, 1.967885, 14.751467], [10.9255, 3.214667, 14.742817], [4.418222, 4.28755, 14.723389], [6.737669, 2.63893, 14.707444], [9.075416, 0.871319, 15.078932], [4.750223, 2.300304, 12.647932], [4.230002, 6.37055, 12.770483], [9.416959, -1.127029, 12.76983], [8.83367, 2.843141, 12.726679], [11.125101, 1.148079, 12.752324], [9.719074, -3.2274, 10.697156], [9.158145, 0.83932, 10.628223], [2.693609, 2.018805, 10.691594], [10.935051, 3.156274, 10.691159], [4.48764, 4.336403, 10.662514], [8.874102, 2.874442, 8.636885], [2.526282, 4.030092, 8.590391], [4.830236, 2.299577, 8.602691], [4.189104, 6.355913, 8.599224], [9.409501, -1.186169, 8.564801], [10.798945, 3.317438, 6.603703], [4.292408, 4.484533, 6.255274], [6.90676, 2.621101, 6.059497], [9.399027, 0.818541, 6.533425], [2.873036, 1.922953, 6.593146], [4.64572, -0.646073, 17.215225], [10.509255, 5.245373, 16.86131], [7.533627, -0.498423, 17.199882], [1.79393, -0.563142, 17.220595], [7.485815, 5.229026, 17.191831], [6.032404, 0.913239, 19.192527], [8.983829, -2.060631, 19.179596], [6.093889, 6.713791, 19.276284], [9.01217, 3.841689, 19.203805], [9.055206, 6.680481, 19.166216], [5.74507, 2.94241, 0.024424], [7.544174, 5.252303, 21.262125], [4.616042, -0.561961, 21.23695], [8.702601, 5.842756, 0.001499], [5.750928, 0.018168, -0.021977], [7.280823, 4.34563, 2.136085], [4.2904, -1.473866, 2.03788], [4.18724, 1.41774, 2.052278], [7.219037, -1.409959, 1.998922], [4.37248, 7.42357, 2.062741], [8.708169, 5.919983, 4.122816], [5.690743, 0.011819, 4.039038], [11.592342, 5.91358, 4.118056], [5.841001, 5.813575, 4.069184], [2.865336, 0.031543, 4.434407], [8.566169, 4.873303, 14.739539], [5.082048, 0.314258, 14.737491], [7.304589, -1.534145, 14.725683], [9.629103, -3.184676, 14.712145], [6.15745, 6.701335, 15.084092], [10.567763, 5.206918, 12.663475], [7.129243, 0.556881, 12.742592], [6.520142, 4.667103, 12.732196], [2.988818, -0.053586, 12.757734], [5.273986, -1.76832, 12.760164], [6.830124, 2.57149, 10.622526], [6.208183, 6.683123, 10.69784], [8.551549, 4.915764, 10.67264], [5.077553, 0.263961, 10.676536], [7.402628, -1.465653, 10.708276], [2.992473, -0.022368, 8.698105], [5.380641, -1.769765, 8.705079], [10.641435, 5.264012, 8.666959], [7.156048, 0.533421, 8.510293], [6.494533, 4.617648, 8.598261], [5.01387, 0.123582, 6.665294], [7.406127, -1.396539, 6.247326], [3.917276, 8.432451, 6.588951], [6.201895, 6.649924, 6.612693], [8.596752, 5.060271, 6.697518]]}, "relaxed_by_dft_angstrom": {"symbols": ["Au", "Au", "Au", "Au", "Au", "Au", "Au", "Au", "Au", "Au", "Au", "Au", "Au", "Au", "Au", "Au", "Au", "Au", "Au", "Au", "Au", "Au", "Au", "Au", "Au", "Au", "Au", "Au", "Au", "Au", "Au", "Au", "Au", "Au", "Au", "Au", "Au", "Au", "Au", "Au", "Au", "Au", "Au", "Au", "Au", "Au", "Au", "Br", "Au", "Au", "Au", "Au", "Au", "Au", "Au", "Au", "Au", "Au", "Au", "Au", "Au", "Au", "Au", "Au", "Au", "Au", "Au", "Au", "Au", "Au", "Au", "Au", "Au", "Au", "Au", "Au", "Au", "Au", "Au", "Au", "Au", "Au", "Au", "Au", "Au", "Au", "Au", "Au", "Au", "Au", "Au", "Au", "Au", "Au", "Au", "Au", "Au", "Au", "Au", "Au"], "cell": [[8.748961, -2.91632, 0.0], [2.91632, 8.748961, 0.0], [1.749792, -0.583264, 21.268301]], "positions": [[10.459465, 2.289812, 17.225534], [4.671896, 2.333262, 16.863586], [4.608714, 5.330211, 17.200546], [7.618284, 2.351826, 17.232183], [10.410024, -0.57682, 17.202316], [11.868699, 3.829502, 19.193786], [6.049448, 3.767642, 19.195412], [8.989887, 0.891365, 19.29545], [3.180647, 0.94184, 19.188879], [3.198548, 3.796306, 19.187557], [-0.057827, 0.040854, -0.008036], [10.437947, -0.556543, 21.264662], [10.428032, 2.372008, 21.281072], [2.830016, 2.94116, 0.007344], [2.83404, 5.87314, -0.010775], [1.398809, 1.499672, 2.109304], [10.072425, 1.512035, 2.054374], [10.176072, 4.4139, 2.073014], [4.260653, 4.449324, 1.964583], [7.165223, 1.543141, 2.081822], [2.606685, 3.105129, 4.185957], [3.050541, 5.94482, 4.085548], [5.389871, 2.963233, 3.974412], [8.554114, 0.050713, 4.06672], [9.018094, 3.017371, 4.281314], [2.733492, 1.97315, 14.747412], [10.924328, 3.220024, 14.740639], [4.411457, 4.294445, 14.720023], [6.732869, 2.647247, 14.717159], [9.079584, 0.868363, 15.077766], [4.753468, 2.302235, 12.651326], [4.221823, 6.373566, 12.76053], [9.422918, -1.124989, 12.760892], [8.82882, 2.836516, 12.747964], [11.126491, 1.149693, 12.747442], [9.720885, -3.228935, 10.694226], [9.150324, 0.841266, 10.635938], [2.696126, 2.01553, 10.685053], [10.920914, 3.157001, 10.682877], [4.482306, 4.338177, 10.667426], [8.859858, 2.866663, 8.645133], [2.52416, 4.033328, 8.594835], [4.836304, 2.312817, 8.605934], [4.188907, 6.351481, 8.593787], [9.397785, -1.187741, 8.56996], [10.793006, 3.316905, 6.605699], [4.293018, 4.482501, 6.264189], [6.946099, 2.652747, 6.020137], [9.399751, 0.81079, 6.544295], [2.858665, 1.915547, 6.609671], [4.639885, -0.639833, 17.222026], [10.5092, 5.250837, 16.861789], [7.530082, -0.494796, 17.203574], [1.789526, -0.558854, 17.219984], [7.481002, 5.234214, 17.193243], [6.034055, 0.914145, 19.197755], [8.977641, -2.055537, 19.181641], [6.079702, 6.714626, 19.276672], [9.008471, 3.848739, 19.202551], [9.047534, 6.685346, 19.170528], [5.753137, 2.942386, 0.019815], [7.54095, 5.25801, 21.257195], [4.609832, -0.56113, 21.239064], [8.696754, 5.845298, 0.007018], [5.752531, 0.015424, -0.012805], [7.277846, 4.349963, 2.135337], [4.285879, -1.463696, 2.043303], [4.200154, 1.408803, 2.054963], [7.223495, -1.415151, 1.999513], [4.356908, 7.409626, 2.053912], [8.690437, 5.917895, 4.124371], [5.725312, 0.008417, 4.048401], [11.5799, 5.895369, 4.113038], [5.824777, 5.834868, 4.067408], [2.86983, 0.040568, 4.429925], [8.569125, 4.881061, 14.742995], [5.085688, 0.314245, 14.739954], [7.314452, -1.532736, 14.727194], [9.635628, -3.177674, 14.707852], [6.158821, 6.704902, 15.082378], [10.568908, 5.2057, 12.660228], [7.128528, 0.553273, 12.750839], [6.517136, 4.674152, 12.742578], [2.994224, -0.05725, 12.759568], [5.277899, -1.76936, 12.763382], [6.825955, 2.573534, 10.640944], [6.20629, 6.684554, 10.696296], [8.543713, 4.913738, 10.68151], [5.073692, 0.265052, 10.680941], [7.399393, -1.470252, 10.708646], [2.992748, -0.02562, 8.696458], [5.380701, -1.76266, 8.703254], [10.639833, 5.262945, 8.67023], [7.139459, 0.532777, 8.518392], [6.498889, 4.621832, 8.612861], [5.00935, 0.147474, 6.657581], [7.406085, -1.394039, 6.234323], [3.918216, 8.421764, 6.583174], [6.217706, 6.655261, 6.614462], [8.60935, 5.07036, 6.70522]]}}, {"cell": "Σ5(100) twist boundary with one Br", "site": "in place of one Au, 0.3 Å from site 2, 12 neighbours at 2.91–3.36 Å and the next at 3.88", "energy_from_the_grain_eV": -0.696, "k_mesh": [4, 4, 2], "energy_eV": -1305975.404831013, "stress_GPa": [[0.9689, -0.0209, -0.058], [-0.0209, 0.8942, 0.0244], [-0.058, 0.0244, -0.4893]], "total_site_moment_bohr_magnetons": 0.0, "start_made_by": "relaxation in the learned potential PET-OMat", "start_angstrom": {"symbols": ["Au", "Au", "Au", "Au", "Au", "Au", "Au", "Au", "Au", "Au", "Au", "Au", "Au", "Au", "Au", "Au", "Au", "Au", "Au", "Au", "Au", "Au", "Au", "Au", "Br", "Au", "Au", "Au", "Au", "Au", "Au", "Au", "Au", "Au", "Au", "Au", "Au", "Au", "Au", "Au", "Au", "Au", "Au", "Au", "Au", "Au", "Au", "Au", "Au", "Au", "Au", "Au", "Au", "Au", "Au", "Au", "Au", "Au", "Au", "Au", "Au", "Au", "Au", "Au", "Au", "Au", "Au", "Au", "Au", "Au", "Au", "Au", "Au", "Au", "Au", "Au", "Au", "Au", "Au", "Au", "Au", "Au", "Au", "Au", "Au", "Au", "Au", "Au", "Au", "Au", "Au", "Au", "Au", "Au", "Au", "Au", "Au", "Au", "Au", "Au"], "cell": [[8.748961, -2.91632, 0.0], [2.91632, 8.748961, 0.0], [1.749792, -0.583264, 21.268301]], "positions": [[10.525967, 2.267343, 17.209714], [4.683559, 2.334862, 16.847515], [4.666166, 5.311073, 17.205208], [7.662616, 2.335045, 17.21186], [10.447203, -0.59448, 17.202741], [11.931633, 3.810612, 19.189518], [6.11794, 3.743147, 19.186196], [9.060852, 0.87247, 19.284646], [3.253557, 0.925212, 19.164207], [3.264509, 3.775296, 19.191192], [0.030781, 0.024876, -0.028655], [10.53171, -0.592465, 21.259857], [10.522593, 2.341522, 21.274757], [2.941211, 2.900611, -0.013995], [2.929203, 5.841531, -0.007477], [1.528991, 1.439281, 2.082198], [10.193663, 1.471736, 2.046856], [10.221197, 4.356459, 2.047755], [4.388085, 4.38339, 1.984283], [7.306636, 1.484352, 2.031871], [2.847599, 3.017464, 4.090428], [3.082698, 5.859403, 4.064244], [5.696431, 2.912706, 4.061921], [8.779002, -0.138102, 4.063641], [8.741288, 2.931528, 4.704677], [2.693799, 1.999456, 14.721012], [10.85988, 3.257216, 14.727923], [4.349503, 4.331799, 14.715734], [6.689998, 2.680946, 14.723325], [9.060932, 0.881311, 15.076871], [4.693935, 2.33647, 12.647421], [4.15323, 6.416324, 12.748388], [9.368566, -1.109871, 12.743724], [8.762169, 2.883554, 12.725683], [11.051375, 1.191109, 12.74633], [9.645067, -3.202778, 10.677576], [9.064448, 0.88537, 10.643014], [2.63611, 2.061027, 10.677152], [10.816892, 3.203519, 10.652242], [4.39376, 4.391088, 10.682571], [8.771524, 2.922634, 8.599508], [2.402358, 4.087502, 8.578929], [4.663953, 2.360336, 8.638653], [4.130009, 6.393713, 8.616524], [9.33159, -1.1844, 8.621913], [10.899279, 3.264283, 6.637649], [4.387965, 4.389666, 6.209297], [6.616712, 2.591615, 6.645003], [9.110762, 0.78751, 6.637832], [2.656284, 1.998939, 6.585423], [4.694214, -0.658198, 17.197334], [10.515028, 5.251401, 16.849059], [7.590426, -0.523985, 17.195436], [1.828431, -0.575412, 17.200338], [7.522833, 5.225063, 17.198365], [6.10303, 0.882632, 19.174795], [9.038164, -2.084857, 19.182114], [6.138791, 6.712623, 19.268666], [9.078287, 3.82841, 19.183888], [9.09817, 6.674323, 19.166265], [5.839435, 2.914478, -0.006858], [7.59647, 5.255279, 21.239281], [4.691263, -0.578128, 21.258409], [8.75877, 5.836886, -0.000111], [5.823475, -0.015603, -0.027901], [7.332961, 4.372462, 2.043985], [4.336071, -1.432015, 2.078272], [4.366878, 1.408401, 2.083828], [7.308392, -1.45039, 1.984146], [4.412566, 7.349147, 2.065715], [8.752345, 5.993897, 4.065369], [5.938439, 0.091745, 4.087829], [11.598908, 5.76125, 4.085849], [5.92887, 5.756235, 4.083993], [2.931843, 0.007731, 4.429686], [8.528512, 4.914416, 14.7207], [5.030821, 0.345603, 14.722097], [7.263792, -1.499002, 14.70776], [9.596712, -3.153435, 14.715819], [6.141854, 6.710329, 15.074282], [10.515552, 5.245193, 12.645194], [7.077139, 0.589781, 12.745431], [6.452521, 4.715291, 12.745092], [2.931922, -0.035964, 12.736896], [5.221729, -1.733943, 12.744131], [6.741732, 2.636545, 10.651851], [6.151691, 6.699221, 10.667549], [8.472731, 4.959679, 10.651], [5.003936, 0.291306, 10.676849], [7.314356, -1.441279, 10.683093], [2.941859, 0.005356, 8.675632], [5.30326, -1.720246, 8.623192], [10.528627, 5.295383, 8.600938], [7.0237, 0.546761, 8.576805], [6.396755, 4.671802, 8.581415], [4.928168, 0.288859, 6.584764], [7.315205, -1.4446, 6.208595], [3.85765, 8.471345, 6.58708], [6.14132, 6.758305, 6.583922], [8.449537, 5.068508, 6.645648]]}, "relaxed_by_dft_angstrom": {"symbols": ["Au", "Au", "Au", "Au", "Au", "Au", "Au", "Au", "Au", "Au", "Au", "Au", "Au", "Au", "Au", "Au", "Au", "Au", "Au", "Au", "Au", "Au", "Au", "Au", "Br", "Au", "Au", "Au", "Au", "Au", "Au", "Au", "Au", "Au", "Au", "Au", "Au", "Au", "Au", "Au", "Au", "Au", "Au", "Au", "Au", "Au", "Au", "Au", "Au", "Au", "Au", "Au", "Au", "Au", "Au", "Au", "Au", "Au", "Au", "Au", "Au", "Au", "Au", "Au", "Au", "Au", "Au", "Au", "Au", "Au", "Au", "Au", "Au", "Au", "Au", "Au", "Au", "Au", "Au", "Au", "Au", "Au", "Au", "Au", "Au", "Au", "Au", "Au", "Au", "Au", "Au", "Au", "Au", "Au", "Au", "Au", "Au", "Au", "Au", "Au"], "cell": [[8.748961, -2.91632, 0.0], [2.91632, 8.748961, 0.0], [1.749792, -0.583264, 21.268301]], "positions": [[10.523863, 2.26867, 17.209588], [4.687668, 2.337081, 16.844953], [4.663999, 5.310984, 17.203218], [7.664736, 2.336161, 17.212447], [10.448234, -0.591912, 17.202245], [11.930719, 3.809826, 19.186633], [6.115301, 3.743513, 19.181089], [9.058496, 0.872398, 19.283544], [3.252345, 0.927785, 19.166151], [3.262932, 3.774772, 19.189318], [0.029822, 0.019657, -0.027693], [10.527008, -0.591329, 21.258684], [10.520642, 2.341767, 21.268621], [2.938276, 2.898776, -0.013535], [2.925807, 5.833412, -0.007613], [1.523543, 1.433813, 2.078116], [10.185629, 1.469158, 2.047716], [10.218745, 4.345024, 2.048568], [4.38845, 4.381606, 1.977244], [7.307849, 1.495142, 2.030744], [2.841055, 2.999789, 4.085437], [3.088125, 5.841054, 4.059848], [5.68749, 2.925933, 4.058407], [8.759299, -0.145221, 4.056032], [8.74561, 2.93728, 4.709555], [2.698535, 2.001987, 14.72011], [10.863538, 3.261064, 14.729562], [4.351252, 4.334019, 14.711693], [6.691741, 2.679657, 14.72208], [9.063327, 0.881981, 15.077483], [4.698643, 2.337286, 12.64721], [4.147387, 6.415233, 12.743485], [9.367453, -1.103592, 12.748381], [8.762285, 2.877983, 12.735664], [11.051975, 1.191587, 12.744219], [9.640613, -3.198468, 10.683047], [9.062367, 0.889463, 10.642616], [2.636072, 2.060986, 10.684791], [10.808862, 3.204368, 10.649668], [4.393313, 4.390861, 10.683237], [8.769996, 2.922755, 8.588507], [2.403992, 4.085944, 8.583439], [4.664142, 2.358879, 8.648605], [4.131981, 6.399272, 8.626694], [9.332121, -1.186313, 8.630353], [10.916679, 3.262863, 6.643418], [4.392439, 4.388917, 6.205825], [6.602947, 2.588841, 6.647464], [9.1217, 0.771484, 6.638191], [2.658539, 1.994385, 6.589414], [4.693758, -0.653535, 17.199655], [10.517316, 5.255136, 16.851411], [7.591768, -0.522232, 17.195789], [1.828909, -0.57251, 17.201658], [7.522866, 5.228704, 17.199834], [6.104905, 0.885906, 19.174882], [9.039379, -2.084846, 19.180748], [6.133187, 6.709717, 19.26737], [9.07867, 3.831439, 19.181959], [9.098712, 6.674167, 19.165831], [5.841332, 2.922924, -0.010406], [7.597175, 5.257819, 21.239596], [4.686295, -0.580313, 21.2505], [8.763083, 5.835412, -0.001299], [5.819963, -0.012479, -0.027533], [7.339082, 4.373794, 2.045414], [4.338037, -1.428298, 2.072912], [4.362795, 1.413545, 2.073963], [7.307575, -1.45195, 1.975186], [4.412615, 7.342853, 2.062545], [8.768304, 6.001476, 4.060679], [5.92266, 0.095852, 4.077887], [11.613223, 5.754297, 4.08221], [5.933489, 5.769342, 4.081762], [2.935301, 0.00606, 4.433482], [8.530021, 4.912274, 14.723631], [5.032673, 0.343431, 14.7216], [7.26494, -1.501634, 14.707733], [9.600171, -3.151505, 14.715041], [6.141889, 6.712547, 15.075516], [10.51387, 5.242381, 12.646091], [7.074998, 0.586729, 12.744521], [6.453138, 4.714644, 12.746014], [2.931065, -0.038556, 12.741929], [5.221147, -1.740457, 12.745025], [6.746268, 2.633571, 10.65036], [6.14803, 6.699084, 10.672305], [8.469308, 4.951862, 10.653044], [5.003114, 0.28862, 10.684126], [7.312641, -1.443573, 10.686724], [2.940611, 0.007181, 8.68226], [5.29998, -1.716489, 8.635757], [10.52741, 5.298275, 8.599729], [7.023545, 0.544135, 8.57664], [6.393777, 4.675216, 8.58223], [4.929542, 0.295663, 6.586729], [7.317758, -1.444094, 6.205894], [3.865966, 8.465372, 6.588474], [6.152208, 6.765283, 6.586098], [8.448323, 5.08298, 6.65036]]}}, {"cell": "Σ5(100) twist boundary with one Br", "site": "in place of one Au, 1.0 Å from site 3, 6 neighbours at 2.69–3.06 Å and the next at 3.39", "energy_from_the_grain_eV": -0.574, "k_mesh": [4, 4, 2], "energy_eV": -1305975.2606722955, "stress_GPa": [[0.522, -0.0967, -0.3478], [-0.0967, 0.5289, -0.2269], [-0.3478, -0.2269, -0.8195]], "total_site_moment_bohr_magnetons": 0.0, "start_made_by": "relaxation in the learned potential PET-OMat", "start_angstrom": {"symbols": ["Au", "Au", "Au", "Au", "Au", "Au", "Au", "Au", "Au", "Au", "Au", "Au", "Au", "Au", "Au", "Au", "Au", "Au", "Au", "Au", "Au", "Au", "Au", "Au", "Au", "Au", "Au", "Au", "Au", "Au", "Au", "Au", "Au", "Au", "Au", "Au", "Au", "Au", "Au", "Au", "Au", "Au", "Au", "Au", "Au", "Au", "Au", "Au", "Au", "Au", "Au", "Au", "Au", "Au", "Au", "Au", "Au", "Au", "Au", "Au", "Au", "Au", "Au", "Au", "Au", "Au", "Au", "Au", "Au", "Br", "Au", "Au", "Au", "Au", "Au", "Au", "Au", "Au", "Au", "Au", "Au", "Au", "Au", "Au", "Au", "Au", "Au", "Au", "Au", "Au", "Au", "Au", "Au", "Au", "Au", "Au", "Au", "Au", "Au", "Au"], "cell": [[8.748961, -2.91632, 0.0], [2.91632, 8.748961, 0.0], [1.749792, -0.583264, 21.268301]], "positions": [[10.452756, 2.214969, 17.15445], [4.658594, 2.343034, 16.838057], [4.577565, 5.269092, 17.199868], [7.605401, 2.283255, 17.190998], [10.331331, -0.703741, 17.123003], [11.821335, 3.712003, 19.192319], [6.030173, 3.714829, 19.165598], [8.969004, 0.798534, 19.228468], [3.110133, 0.828085, 19.17151], [3.145106, 3.674887, 19.106048], [-0.109234, -0.14579, 0.006798], [10.335048, -0.705896, 21.189992], [10.374034, 2.234872, 21.233306], [2.813962, 2.852759, -0.118277], [2.776762, 5.780874, 0.024189], [1.380949, 1.44121, 1.858182], [10.001223, 1.355198, 1.994766], [9.960439, 4.219772, 2.109373], [4.163502, 4.208017, 1.937064], [7.16752, 1.26235, 2.037282], [2.824523, 2.76505, 3.98261], [2.585262, 5.515134, 4.100204], [5.639438, 2.484828, 4.209799], [8.765315, -0.302327, 4.090171], [8.504059, 2.773147, 4.222791], [2.779907, 2.103412, 14.706541], [10.965142, 3.336538, 14.748776], [4.446252, 4.399001, 14.666956], [6.762013, 2.775569, 14.69223], [9.07875, 0.915457, 15.035027], [4.781538, 2.409263, 12.629676], [4.266134, 6.521954, 12.750396], [9.484992, -1.016577, 12.723015], [8.884621, 2.976509, 12.748003], [11.163376, 1.292427, 12.716247], [9.812006, -3.081347, 10.671282], [9.185539, 1.002767, 10.661583], [2.768801, 2.158117, 10.638284], [10.980222, 3.326197, 10.660168], [4.539716, 4.511052, 10.67221], [8.940166, 3.046406, 8.642052], [2.49426, 4.236707, 8.611729], [4.86141, 2.511448, 8.647478], [4.331916, 6.530203, 8.598891], [9.478428, -0.999647, 8.610181], [11.033248, 3.425657, 6.647824], [4.430913, 4.419263, 6.492826], [6.963704, 2.898054, 6.571651], [9.296835, 1.120125, 6.410891], [2.729984, 2.173615, 6.648336], [4.592791, -0.690386, 17.179291], [10.475306, 5.250771, 16.851262], [7.4634, -0.547258, 17.181906], [1.739175, -0.673291, 17.221517], [7.442798, 5.165399, 17.149547], [5.979763, 0.850138, 19.11902], [8.906231, -2.160229, 19.135175], [6.048636, 6.621205, 19.286667], [8.983001, 3.767321, 19.151216], [8.977307, 6.600742, 19.161449], [5.710372, 2.789601, -0.060985], [7.435335, 5.139185, 21.276497], [4.582137, -0.685895, 21.222764], [8.653878, 5.713921, -0.022676], [5.713478, -0.103891, -0.059372], [7.023868, 4.154523, 2.018202], [4.276495, -1.606029, 1.925753], [4.27641, 1.229688, 2.063273], [7.265621, -1.715152, 2.076701], [4.401427, 7.729273, 3.040091], [8.14786, 5.686629, 4.056391], [5.944852, -0.343492, 4.095158], [10.860027, 5.503121, 4.571466], [5.44731, 5.295754, 4.151044], [3.279867, 0.115853, 4.728255], [8.602339, 5.017482, 14.711611], [5.128448, 0.401831, 14.754137], [7.366516, -1.443942, 14.663215], [9.697255, -3.045917, 14.712546], [6.167569, 6.751473, 15.045259], [10.631324, 5.329018, 12.636347], [7.164723, 0.685561, 12.734748], [6.574529, 4.819412, 12.717374], [3.053341, 0.058277, 12.737068], [5.337247, -1.617759, 12.712802], [6.878906, 2.763503, 10.673569], [6.305934, 6.830422, 10.64532], [8.622432, 5.098809, 10.647205], [5.134821, 0.414736, 10.629201], [7.446369, -1.315483, 10.661364], [3.124306, 0.096665, 8.594095], [5.452773, -1.560587, 8.535933], [10.720754, 5.426778, 8.661612], [7.211876, 0.748378, 8.556532], [6.623076, 4.829585, 8.592471], [5.214827, 0.600213, 6.590772], [7.518383, -1.210864, 6.450011], [4.032575, 8.591812, 6.587819], [6.363464, 6.68529, 6.433841], [8.775076, 5.113243, 6.623034]]}, "relaxed_by_dft_angstrom": {"symbols": ["Au", "Au", "Au", "Au", "Au", "Au", "Au", "Au", "Au", "Au", "Au", "Au", "Au", "Au", "Au", "Au", "Au", "Au", "Au", "Au", "Au", "Au", "Au", "Au", "Au", "Au", "Au", "Au", "Au", "Au", "Au", "Au", "Au", "Au", "Au", "Au", "Au", "Au", "Au", "Au", "Au", "Au", "Au", "Au", "Au", "Au", "Au", "Au", "Au", "Au", "Au", "Au", "Au", "Au", "Au", "Au", "Au", "Au", "Au", "Au", "Au", "Au", "Au", "Au", "Au", "Au", "Au", "Au", "Au", "Br", "Au", "Au", "Au", "Au", "Au", "Au", "Au", "Au", "Au", "Au", "Au", "Au", "Au", "Au", "Au", "Au", "Au", "Au", "Au", "Au", "Au", "Au", "Au", "Au", "Au", "Au", "Au", "Au", "Au", "Au"], "cell": [[8.748961, -2.91632, 0.0], [2.91632, 8.748961, 0.0], [1.749792, -0.583264, 21.268301]], "positions": [[10.450391, 2.223535, 17.158317], [4.654011, 2.334012, 16.847187], [4.57426, 5.265067, 17.199289], [7.602478, 2.277558, 17.197267], [10.331287, -0.700766, 17.120182], [11.823031, 3.712361, 19.190653], [6.020599, 3.707274, 19.161783], [8.963812, 0.797886, 19.229427], [3.115322, 0.832946, 19.154774], [3.139673, 3.676644, 19.114728], [-0.104133, -0.137506, -0.003412], [10.340228, -0.699827, 21.185394], [10.376086, 2.239872, 21.230586], [2.817417, 2.855691, -0.105793], [2.784754, 5.788542, 0.03161], [1.37731, 1.440497, 1.859829], [10.007734, 1.3567, 1.986836], [9.967616, 4.210911, 2.116339], [4.179963, 4.224751, 1.946504], [7.175307, 1.293479, 2.042844], [2.808092, 2.761034, 3.969886], [2.61318, 5.501, 4.098458], [5.626589, 2.483953, 4.213844], [8.747073, -0.298162, 4.088348], [8.515726, 2.778749, 4.228267], [2.788881, 2.105617, 14.703998], [10.976701, 3.336482, 14.744871], [4.452949, 4.396172, 14.669609], [6.773464, 2.784298, 14.699208], [9.086306, 0.92597, 15.033913], [4.798913, 2.416535, 12.629642], [4.269127, 6.52795, 12.747681], [9.48428, -1.007008, 12.7176], [8.893055, 2.983777, 12.750812], [11.172005, 1.289582, 12.717153], [9.812417, -3.076735, 10.660418], [9.186503, 1.005798, 10.660396], [2.768272, 2.154837, 10.64589], [10.977239, 3.328631, 10.663977], [4.536003, 4.511536, 10.673036], [8.942578, 3.047412, 8.64879], [2.489005, 4.223023, 8.619498], [4.856082, 2.502772, 8.652047], [4.30937, 6.531435, 8.60251], [9.468332, -0.999314, 8.600464], [11.016689, 3.417507, 6.63515], [4.454448, 4.421154, 6.539463], [6.976853, 2.843539, 6.581032], [9.299833, 1.110496, 6.42045], [2.729325, 2.177089, 6.636625], [4.591481, -0.701286, 17.178207], [10.478877, 5.248861, 16.84959], [7.4614, -0.555241, 17.190417], [1.741639, -0.679086, 17.208302], [7.436151, 5.15563, 17.141692], [5.977663, 0.84475, 19.126109], [8.910094, -2.166648, 19.127594], [6.040758, 6.620744, 19.27632], [8.979943, 3.766597, 19.151369], [8.974814, 6.591574, 19.157687], [5.711037, 2.803844, -0.060282], [7.429928, 5.150685, 21.272601], [4.57601, -0.684665, 21.208735], [8.660758, 5.71442, -0.025558], [5.724111, -0.098113, -0.064527], [7.038601, 4.180104, 2.017424], [4.288912, -1.59059, 1.908866], [4.279246, 1.235934, 2.046301], [7.267865, -1.706397, 2.064459], [4.419703, 7.720912, 3.045059], [8.156421, 5.716906, 4.050417], [5.935263, -0.324759, 4.074349], [10.847924, 5.49755, 4.573831], [5.459362, 5.266924, 4.176038], [3.254886, 0.116712, 4.742873], [8.613919, 5.020731, 14.707227], [5.13251, 0.405998, 14.756967], [7.369298, -1.43783, 14.66874], [9.701525, -3.032599, 14.707033], [6.171078, 6.753646, 15.038735], [10.643258, 5.342465, 12.62854], [7.168785, 0.688257, 12.742239], [6.57281, 4.824456, 12.718253], [3.059216, 0.063782, 12.739172], [5.341768, -1.621057, 12.717848], [6.884687, 2.760064, 10.677641], [6.298393, 6.832407, 10.645822], [8.614782, 5.098914, 10.649448], [5.129122, 0.40699, 10.63835], [7.442271, -1.312548, 10.659212], [3.119264, 0.100904, 8.596146], [5.446239, -1.58649, 8.534758], [10.706585, 5.429057, 8.649536], [7.196501, 0.734223, 8.57047], [6.60626, 4.816173, 8.594032], [5.203134, 0.585066, 6.591452], [7.501696, -1.214379, 6.450534], [4.028216, 8.581015, 6.592547], [6.358678, 6.695188, 6.443631], [8.740996, 5.077203, 6.604729]]}}], "run_times": ["r²SCAN equation of state in the DFT code (1 atoms): 14 s on 16 vCPUs (Intel Xeon).", "vibrations with the learned potential PET-OMat (108 atoms): 68 s on 16 vCPUs (Intel Xeon).", "search for sites, and vibrations, with the learned potential PET-OMat, 4 runs (96 to 108 atoms): 76 to 284 s each on 16 vCPUs (AMD EPYC, Intel Xeon).", "r²SCAN relaxation, 7 runs (96 to 108 atoms): 113 to 383 s each on 16 vCPUs (AMD EPYC, Intel Xeon).", "search for the boundary's structure with the learned potential PET-OMat, 3 runs (96 to 100 atoms): 54 to 71 s each on 16 vCPUs (AMD EPYC, Intel Xeon).", "r²SCAN relaxation, 7 runs (96 to 100 atoms): 173 to 484 s each on 60 vCPUs (AMD EPYC, Intel Xeon)."]}